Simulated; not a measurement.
{"material": "Ru in Rh at 550 K", "family": "solutes at the grain boundaries of liners, plugs and other chip metals", "design": {"metal": "Rh", "solute": "Ru", "kelvin": 550}, "subject": "A solute's segregation to high-angle grain boundaries of a metal", "method": "The DFT code: r²SCAN with PAW at 420 eV and Gaussian smearing of 0.2 eV, extrapolated to none, with spin where the host is Co, and a starting spin on solutes that may keep one. One solute lies in a crystal of 96 to 128 atoms, or at one of three high-angle boundaries in a periodic bicrystal of 80 to 112. The learned potential PET-OMat (or PET-MAD, for Ti, and for O and F in Co, Mo and W) picks up to four sites at each, and DFT relaxes them. The boundaries' widths, the harmonic vibrations and the thermal expansion come from such a potential. White and Coghlan's isotherm combines the sites. Each energy is corrected, from DFT's stress, for the strain that the cell would release if the grain could swell or the boundary widen. The boundary's stiffness is the potential's.", "check_against_measurements": {"summary": "No usable free energy of one solute was found measured in any of these metals, so the checks are on others. On fourteen pairs in Cu, Ni, Al, Pt and Nb, the change between two solutes was 0.28 eV off, against 0.46 for predicting no change, and on ten in Fe it was 0.55 against 0.35, mostly since P and S were 1.1 and 0.7 eV too strong, with nearly every large change in the right direction. The measured values were about 0.6 of ours, so the error grows with the strength. Four pairs in hcp metals were checked, which is too few for a verdict. Ca and Y in Mg (−0.37 and −0.25 eV) were near the −0.32 and −0.27 that we derived from single boundaries' profiles (Mouhib 2024, whose own value from the peak is about −0.16, and Robson 2016). Co and Cr in Zr were too strong by 1.2 and 0.5 eV, against tracer diffusion's −0.07 and 0 (Corvalán Moya 2007), and the cause is unchecked. In an as-grown Ru film, which needn't be at equilibrium, one impurity that segregates in our calculation wasn't enriched at the boundaries (Wang and co-workers). Nothing checks the deepest site or the added volume, and the clean boundaries' energies, which the reports print, failed a check against hot metals, by threefold in W and Mo.", "properties": {"free energy of segregation to the boundaries": {"bar": "unchecked", "least_change_taken_as_resolved": "0.7 eV"}}, "failed": {"a clean boundary's energy": "an error in a change of 0.60 in the logarithm, against a bar of 0.30 and 0.50 for predicting no change"}}, "limits": "Three ordered boundaries stand for a polycrystal's. The sites fill independently, so solutes neither attract nor repel one another, beyond their own images 5 to 10 Å away. Whether the solute would dissolve or precipitate isn't tested. A site is set aside if the boundary rebuilds around it and stays so without the solute. In the small cell one grain can slide about 1 Å towards a solute. Such sites are kept, and their number is rough. A solute with no preference comes out near −0.05 eV, since the sites that are counted can make several monolayers. The boundaries in Ti, hcp Co and Au include twins or other boundaries of low energy, since some that are more general rebuild in the potential. r²SCAN in the DFT code gives hcp Co a fault of −75 mJ/m², against a measured 27 (Korner 1983), and magnetises Pd, which is held nonmagnetic here. The causes are unchecked. A solute with spin starts from one state in each cell, and no lower one is sought. In test cells of non-magnetic metals, of which only Cu's had a grain boundary, other starts lowered none by more than 0.13 eV, except Co in Au (0.7 eV). At the twist boundaries of Ti and hcp Co, the k-mesh lacks some of the cell's symmetry along its long axis, which the DFT code may warn of. The effect wasn't measured.", "values": [{"property": "volume that one dissolved atom adds", "value": -0.249, "unit": "Å³"}, {"property": "free energy of segregation to the boundaries", "value": -0.09, "unit": "eV"}, {"property": "segregation energy at the deepest site that was calculated", "value": -0.081, "unit": "eV"}], "free_energy_of_segregation_eV_by_kelvin": {"400": -0.08, "500": -0.086, "600": -0.094, "700": -0.102, "800": -0.11, "900": -0.119}, "report": "Rh is fcc here, with a = 3.800 Å and a bulk modulus of 282 GPa.\nIn the grain, Ru (in place of one Rh, 12 neighbours at 2.67 Å and the next at 3.80) changes the volume by -0.25 Å³, or -2% of one Rh atom's. The learned potential PET-OMat relaxed that cell, and r²SCAN's forces on it were too small to ask for a further step.\nThe energy to move one Ru from the grain to each site, without vibrations, so that a negative one attracts it. The learned potential PET-OMat picked and first relaxed these sites, and r²SCAN in the DFT code relaxed them further wherever its forces asked for that. A site's number names a place in that clean boundary, and is the same for every solute in this metal. Its count can take in other sites that are nearly alike.\n  Σ5(210) tilt, clean 1.48 J/m² at 0 K:\n    -0.08 eV, counted as 12.4 sites/nm² (in place of one Rh, 0.1 Å from site 1, with like sites only 2.37 Å apart, 10 neighbours at 2.34–2.88 Å and the next at 3.63)\n    -0.03 eV, counted as 12.4 sites/nm² (in place of one Rh, 0.0 Å from site 4, 12 neighbours at 2.57–2.82 Å and the next at 3.75)\n    +0.01 eV, counted as 12.4 sites/nm² (in place of one Rh, 0.0 Å from site 5, 12 neighbours at 2.60–2.73 Å and the next at 3.75)\n  Σ9(221) tilt, clean 1.19 J/m² at 0 K:\n    -0.06 eV, counted as 9.2 sites/nm² (in place of one Rh, 0.0 Å from site 6, with like sites only 2.68 Å apart, 12 neighbours at 2.64–2.70 Å and the next at 3.78)\n    -0.03 eV, counted as 9.2 sites/nm² (in place of one Rh, 0.0 Å from site 1, with like sites only 2.69 Å apart, 10 neighbours at 2.46–2.68 Å and the next at 3.67)\n    +0.01 eV, counted as 9.2 sites/nm² (in place of one Rh, 0.0 Å from site 5, with like sites only 2.69 Å apart, 12 neighbours at 2.62–2.70 Å and the next at 3.75)\n  Σ5(100) twist, clean 1.22 J/m² at 0 K:\n    -0.07 eV, counted as 22.2 sites/nm² (in place of one Rh, 0.0 Å from site 3, with like sites only 2.67 Å apart, 12 neighbours at 2.61–2.77 Å and the next at 3.78)\n    +0.03 eV, counted as 2.8 sites/nm² (in place of one Rh, 0.0 Å from site 4, 12 neighbours at 2.66–2.67 Å and the next at 3.79)\n    +0.04 eV, counted as 22.2 sites/nm² (in place of one Rh, 0.0 Å from site 1, with like sites only 2.46 Å apart, 10 neighbours at 2.44–2.80 Å and the next at 3.47)\nTo the three boundaries together, at 550 K and a quarter of a monolayer, the free energy of segregation is -0.09 eV. It would be -0.09 without the vibrations and thermal expansion, which are the learned potential's, on the structures that it relaxed.", "cells": [{"cell": "clean grain", "k_mesh": [6, 6, 6], "energy_eV": -692849.3279165209, "stress_GPa": [[-0.2297, 0.0, -0.0], [0.0, -0.2297, 0.0], [-0.0, 0.0, -0.2297]], "total_site_moment_bohr_magnetons": 0.0, "start_made_by": "the ideal lattice", "start_angstrom": {"symbols": ["Rh", "Rh", "Rh", "Rh", "Rh", "Rh", "Rh", "Rh", "Rh", "Rh", "Rh", "Rh", "Rh", "Rh", "Rh", "Rh", "Rh", "Rh", "Rh", "Rh", "Rh", "Rh", "Rh", "Rh", "Rh", "Rh", "Rh", "Rh", "Rh", "Rh", "Rh", "Rh", "Rh", "Rh", "Rh", "Rh", "Rh", "Rh", "Rh", "Rh", "Rh", "Rh", "Rh", "Rh", "Rh", "Rh", "Rh", "Rh", "Rh", "Rh", "Rh", "Rh", "Rh", "Rh", "Rh", "Rh", "Rh", "Rh", "Rh", "Rh", "Rh", "Rh", "Rh", "Rh", "Rh", "Rh", "Rh", "Rh", "Rh", "Rh", "Rh", "Rh", "Rh", "Rh", "Rh", "Rh", "Rh", "Rh", "Rh", "Rh", "Rh", "Rh", "Rh", "Rh", "Rh", "Rh", "Rh", "Rh", "Rh", "Rh", "Rh", "Rh", "Rh", "Rh", "Rh", "Rh", "Rh", "Rh", "Rh", "Rh", "Rh", "Rh", "Rh", "Rh", "Rh", "Rh", "Rh", "Rh"], "cell": [[11.3991, 0.0, 0.0], [0.0, 11.3991, 0.0], [0.0, 0.0, 11.3991]], "positions": [[0.0, 0.0, 0.0], [0.0, 1.89985, 1.89985], [1.89985, 0.0, 1.89985], [1.89985, 1.89985, 0.0], [0.0, 0.0, 3.7997], [0.0, 1.89985, 5.69955], [1.89985, 0.0, 5.69955], [1.89985, 1.89985, 3.7997], [0.0, 0.0, 7.5994], [0.0, 1.89985, 9.49925], [1.89985, 0.0, 9.49925], [1.89985, 1.89985, 7.5994], [0.0, 3.7997, 0.0], [0.0, 5.69955, 1.89985], [1.89985, 3.7997, 1.89985], [1.89985, 5.69955, 0.0], [0.0, 3.7997, 3.7997], [0.0, 5.69955, 5.69955], [1.89985, 3.7997, 5.69955], [1.89985, 5.69955, 3.7997], [0.0, 3.7997, 7.5994], [0.0, 5.69955, 9.49925], [1.89985, 3.7997, 9.49925], [1.89985, 5.69955, 7.5994], [0.0, 7.5994, 0.0], [0.0, 9.49925, 1.89985], [1.89985, 7.5994, 1.89985], [1.89985, 9.49925, 0.0], [0.0, 7.5994, 3.7997], [0.0, 9.49925, 5.69955], [1.89985, 7.5994, 5.69955], [1.89985, 9.49925, 3.7997], [0.0, 7.5994, 7.5994], [0.0, 9.49925, 9.49925], [1.89985, 7.5994, 9.49925], [1.89985, 9.49925, 7.5994], [3.7997, 0.0, 0.0], [3.7997, 1.89985, 1.89985], [5.69955, 0.0, 1.89985], [5.69955, 1.89985, 0.0], [3.7997, 0.0, 3.7997], [3.7997, 1.89985, 5.69955], [5.69955, 0.0, 5.69955], [5.69955, 1.89985, 3.7997], [3.7997, 0.0, 7.5994], [3.7997, 1.89985, 9.49925], [5.69955, 0.0, 9.49925], [5.69955, 1.89985, 7.5994], [3.7997, 3.7997, 0.0], [3.7997, 5.69955, 1.89985], [5.69955, 3.7997, 1.89985], [5.69955, 5.69955, 0.0], [3.7997, 3.7997, 3.7997], [3.7997, 5.69955, 5.69955], [5.69955, 3.7997, 5.69955], [5.69955, 5.69955, 3.7997], [3.7997, 3.7997, 7.5994], [3.7997, 5.69955, 9.49925], [5.69955, 3.7997, 9.49925], [5.69955, 5.69955, 7.5994], [3.7997, 7.5994, 0.0], [3.7997, 9.49925, 1.89985], [5.69955, 7.5994, 1.89985], [5.69955, 9.49925, 0.0], [3.7997, 7.5994, 3.7997], [3.7997, 9.49925, 5.69955], [5.69955, 7.5994, 5.69955], [5.69955, 9.49925, 3.7997], [3.7997, 7.5994, 7.5994], [3.7997, 9.49925, 9.49925], [5.69955, 7.5994, 9.49925], [5.69955, 9.49925, 7.5994], [7.5994, 0.0, 0.0], [7.5994, 1.89985, 1.89985], [9.49925, 0.0, 1.89985], [9.49925, 1.89985, 0.0], [7.5994, 0.0, 3.7997], [7.5994, 1.89985, 5.69955], [9.49925, 0.0, 5.69955], [9.49925, 1.89985, 3.7997], [7.5994, 0.0, 7.5994], [7.5994, 1.89985, 9.49925], [9.49925, 0.0, 9.49925], [9.49925, 1.89985, 7.5994], [7.5994, 3.7997, 0.0], [7.5994, 5.69955, 1.89985], [9.49925, 3.7997, 1.89985], [9.49925, 5.69955, 0.0], [7.5994, 3.7997, 3.7997], [7.5994, 5.69955, 5.69955], [9.49925, 3.7997, 5.69955], [9.49925, 5.69955, 3.7997], [7.5994, 3.7997, 7.5994], [7.5994, 5.69955, 9.49925], [9.49925, 3.7997, 9.49925], [9.49925, 5.69955, 7.5994], [7.5994, 7.5994, 0.0], [7.5994, 9.49925, 1.89985], [9.49925, 7.5994, 1.89985], [9.49925, 9.49925, 0.0], [7.5994, 7.5994, 3.7997], [7.5994, 9.49925, 5.69955], [9.49925, 7.5994, 5.69955], [9.49925, 9.49925, 3.7997], [7.5994, 7.5994, 7.5994], [7.5994, 9.49925, 9.49925], [9.49925, 7.5994, 9.49925], [9.49925, 9.49925, 7.5994]]}, "relaxed_by_dft_angstrom": {"symbols": ["Rh", "Rh", "Rh", "Rh", "Rh", "Rh", "Rh", "Rh", "Rh", "Rh", "Rh", "Rh", "Rh", "Rh", "Rh", "Rh", "Rh", "Rh", "Rh", "Rh", "Rh", "Rh", "Rh", "Rh", "Rh", "Rh", "Rh", "Rh", "Rh", "Rh", "Rh", "Rh", "Rh", "Rh", "Rh", "Rh", "Rh", "Rh", "Rh", "Rh", "Rh", "Rh", "Rh", "Rh", "Rh", "Rh", "Rh", "Rh", "Rh", "Rh", "Rh", "Rh", "Rh", "Rh", "Rh", "Rh", "Rh", "Rh", "Rh", "Rh", "Rh", "Rh", "Rh", "Rh", "Rh", "Rh", "Rh", "Rh", "Rh", "Rh", "Rh", "Rh", "Rh", "Rh", "Rh", "Rh", "Rh", "Rh", "Rh", "Rh", "Rh", "Rh", "Rh", "Rh", "Rh", "Rh", "Rh", "Rh", "Rh", "Rh", "Rh", "Rh", "Rh", "Rh", "Rh", "Rh", "Rh", "Rh", "Rh", "Rh", "Rh", "Rh", "Rh", "Rh", "Rh", "Rh", "Rh", "Rh"], "cell": [[11.3991, 0.0, 0.0], [0.0, 11.3991, 0.0], [0.0, 0.0, 11.3991]], "positions": [[-0.0, -0.0, -0.0], [-0.0, 1.89985, 1.89985], [1.89985, -0.0, 1.89985], [1.89985, 1.89985, -0.0], [-0.0, -0.0, 3.7997], [-0.0, 1.89985, 5.69955], [1.89985, -0.0, 5.69955], [1.89985, 1.89985, 3.7997], [-0.0, -0.0, 7.5994], [-0.0, 1.89985, 9.49925], [1.89985, -0.0, 9.49925], [1.89985, 1.89985, 7.5994], [-0.0, 3.7997, -0.0], [-0.0, 5.69955, 1.89985], [1.89985, 3.7997, 1.89985], [1.89985, 5.69955, -0.0], [-0.0, 3.7997, 3.7997], [-0.0, 5.69955, 5.69955], [1.89985, 3.7997, 5.69955], [1.89985, 5.69955, 3.7997], [-0.0, 3.7997, 7.5994], [-0.0, 5.69955, 9.49925], [1.89985, 3.7997, 9.49925], [1.89985, 5.69955, 7.5994], [-0.0, 7.5994, -0.0], [-0.0, 9.49925, 1.89985], [1.89985, 7.5994, 1.89985], [1.89985, 9.49925, -0.0], [-0.0, 7.5994, 3.7997], [-0.0, 9.49925, 5.69955], [1.89985, 7.5994, 5.69955], [1.89985, 9.49925, 3.7997], [-0.0, 7.5994, 7.5994], [-0.0, 9.49925, 9.49925], [1.89985, 7.5994, 9.49925], [1.89985, 9.49925, 7.5994], [3.7997, -0.0, -0.0], [3.7997, 1.89985, 1.89985], [5.69955, -0.0, 1.89985], [5.69955, 1.89985, -0.0], [3.7997, -0.0, 3.7997], [3.7997, 1.89985, 5.69955], [5.69955, -0.0, 5.69955], [5.69955, 1.89985, 3.7997], [3.7997, -0.0, 7.5994], [3.7997, 1.89985, 9.49925], [5.69955, -0.0, 9.49925], [5.69955, 1.89985, 7.5994], [3.7997, 3.7997, -0.0], [3.7997, 5.69955, 1.89985], [5.69955, 3.7997, 1.89985], [5.69955, 5.69955, -0.0], [3.7997, 3.7997, 3.7997], [3.7997, 5.69955, 5.69955], [5.69955, 3.7997, 5.69955], [5.69955, 5.69955, 3.7997], [3.7997, 3.7997, 7.5994], [3.7997, 5.69955, 9.49925], [5.69955, 3.7997, 9.49925], [5.69955, 5.69955, 7.5994], [3.7997, 7.5994, -0.0], [3.7997, 9.49925, 1.89985], [5.69955, 7.5994, 1.89985], [5.69955, 9.49925, -0.0], [3.7997, 7.5994, 3.7997], [3.7997, 9.49925, 5.69955], [5.69955, 7.5994, 5.69955], [5.69955, 9.49925, 3.7997], [3.7997, 7.5994, 7.5994], [3.7997, 9.49925, 9.49925], [5.69955, 7.5994, 9.49925], [5.69955, 9.49925, 7.5994], [7.5994, -0.0, -0.0], [7.5994, 1.89985, 1.89985], [9.49925, -0.0, 1.89985], [9.49925, 1.89985, -0.0], [7.5994, -0.0, 3.7997], [7.5994, 1.89985, 5.69955], [9.49925, -0.0, 5.69955], [9.49925, 1.89985, 3.7997], [7.5994, -0.0, 7.5994], [7.5994, 1.89985, 9.49925], [9.49925, -0.0, 9.49925], [9.49925, 1.89985, 7.5994], [7.5994, 3.7997, -0.0], [7.5994, 5.69955, 1.89985], [9.49925, 3.7997, 1.89985], [9.49925, 5.69955, -0.0], [7.5994, 3.7997, 3.7997], [7.5994, 5.69955, 5.69955], [9.49925, 3.7997, 5.69955], [9.49925, 5.69955, 3.7997], [7.5994, 3.7997, 7.5994], [7.5994, 5.69955, 9.49925], [9.49925, 3.7997, 9.49925], [9.49925, 5.69955, 7.5994], [7.5994, 7.5994, -0.0], [7.5994, 9.49925, 1.89985], [9.49925, 7.5994, 1.89985], [9.49925, 9.49925, -0.0], [7.5994, 7.5994, 3.7997], [7.5994, 9.49925, 5.69955], [9.49925, 7.5994, 5.69955], [9.49925, 9.49925, 3.7997], [7.5994, 7.5994, 7.5994], [7.5994, 9.49925, 9.49925], [9.49925, 7.5994, 9.49925], [9.49925, 9.49925, 7.5994]]}}, {"cell": "grain with one Ru", "site": "in place of one Rh, 12 neighbours at 2.67 Å and the next at 3.80", "energy_from_the_grain_eV": 0.0, "k_mesh": [6, 6, 6], "energy_eV": -692324.720012101, "stress_GPa": [[-0.1823, -0.0, -0.0], [-0.0, -0.1823, -0.0], [-0.0, -0.0, -0.1823]], "total_site_moment_bohr_magnetons": 0.0, "start_made_by": "relaxation in the learned potential PET-OMat", "start_angstrom": {"symbols": ["Ru", "Rh", "Rh", "Rh", "Rh", "Rh", "Rh", "Rh", "Rh", "Rh", "Rh", "Rh", "Rh", "Rh", "Rh", "Rh", "Rh", "Rh", "Rh", "Rh", "Rh", "Rh", "Rh", "Rh", "Rh", "Rh", "Rh", "Rh", "Rh", "Rh", "Rh", "Rh", "Rh", "Rh", "Rh", "Rh", "Rh", "Rh", "Rh", "Rh", "Rh", "Rh", "Rh", "Rh", "Rh", "Rh", "Rh", "Rh", "Rh", "Rh", "Rh", "Rh", "Rh", "Rh", "Rh", "Rh", "Rh", "Rh", "Rh", "Rh", "Rh", "Rh", "Rh", "Rh", "Rh", "Rh", "Rh", "Rh", "Rh", "Rh", "Rh", "Rh", "Rh", "Rh", "Rh", "Rh", "Rh", "Rh", "Rh", "Rh", "Rh", "Rh", "Rh", "Rh", "Rh", "Rh", "Rh", "Rh", "Rh", "Rh", "Rh", "Rh", "Rh", "Rh", "Rh", "Rh", "Rh", "Rh", "Rh", "Rh", "Rh", "Rh", "Rh", "Rh", "Rh", "Rh", "Rh", "Rh"], "cell": [[11.3991, 0.0, 0.0], [0.0, 11.3991, 0.0], [0.0, 0.0, 11.3991]], "positions": [[0.001142, 0.002503, 0.005775], [0.001142, 1.891484, 1.894755], [1.890122, 0.002503, 1.894755], [1.890122, 1.891484, 0.005775], [0.001142, 0.002503, 3.809279], [0.001142, 1.902605, 5.705325], [1.901244, 0.002503, 5.705325], [1.900113, 1.901474, 3.803534], [0.001142, 0.002503, 7.601371], [0.001142, 1.891484, 9.515895], [1.890122, 0.002503, 9.515895], [1.900113, 1.901474, 7.607116], [0.001142, 3.806008, 0.005775], [0.001142, 5.702053, 1.905877], [1.900113, 3.800263, 1.904746], [1.901244, 5.702053, 0.005775], [0.001142, 3.807571, 3.810843], [0.001142, 5.702053, 5.705325], [1.902049, 3.801289, 5.705325], [1.902049, 5.702053, 3.804561], [0.001142, 3.807571, 7.599807], [0.001142, 5.702053, 9.504773], [1.900113, 3.800263, 9.505904], [1.902049, 5.702053, 7.606089], [0.001142, 7.598099, 0.005775], [0.001142, 9.512623, 1.894755], [1.900113, 7.603844, 1.904746], [1.890122, 9.512623, 0.005775], [0.001142, 7.596535, 3.810843], [0.001142, 9.501501, 5.705325], [1.902049, 7.602818, 5.705325], [1.900113, 9.502632, 3.803534], [0.001142, 7.596535, 7.599807], [0.001142, 9.512623, 9.515895], [1.900113, 7.603844, 9.505904], [1.900113, 9.502632, 7.607116], [3.804646, 0.002503, 0.005775], [3.798901, 1.901474, 1.904746], [5.700692, 0.002503, 1.905877], [5.700692, 1.902605, 0.005775], [3.80621, 0.002503, 3.810843], [3.799927, 1.90341, 5.705325], [5.700692, 0.002503, 5.705325], [5.700692, 1.90341, 3.804561], [3.80621, 0.002503, 7.599807], [3.798901, 1.901474, 9.505904], [5.700692, 0.002503, 9.504773], [5.700692, 1.90341, 7.606089], [3.80621, 3.807571, 0.005775], [3.799927, 5.702053, 1.906682], [5.700692, 3.801289, 1.906682], [5.700692, 5.702053, 0.005775], [3.800086, 3.801447, 3.804719], [3.801096, 5.702053, 5.705325], [5.700692, 3.802457, 5.705325], [5.700692, 5.702053, 3.805729], [3.800086, 3.801447, 7.605931], [3.799927, 5.702053, 9.503968], [5.700692, 3.801289, 9.503968], [5.700692, 5.702053, 7.604921], [3.80621, 7.596535, 0.005775], [3.798901, 9.502632, 1.904746], [5.700692, 7.602818, 1.906682], [5.700692, 9.501501, 0.005775], [3.800086, 7.602659, 3.804719], [3.799927, 9.500696, 5.705325], [5.700692, 7.601649, 5.705325], [5.700692, 9.500696, 3.804561], [3.800086, 7.602659, 7.605931], [3.798901, 9.502632, 9.505904], [5.700692, 7.602818, 9.503968], [5.700692, 9.500696, 7.606089], [7.596737, 0.002503, 0.005775], [7.602482, 1.901474, 1.904746], [9.511261, 0.002503, 1.894755], [9.511261, 1.891484, 0.005775], [7.595174, 0.002503, 3.810843], [7.601456, 1.90341, 5.705325], [9.50014, 0.002503, 5.705325], [9.501271, 1.901474, 3.803534], [7.595174, 0.002503, 7.599807], [7.602482, 1.901474, 9.505904], [9.511261, 0.002503, 9.515895], [9.501271, 1.901474, 7.607116], [7.595174, 3.807571, 0.005775], [7.601456, 5.702053, 1.906682], [9.501271, 3.800263, 1.904746], [9.50014, 5.702053, 0.005775], [7.601297, 3.801447, 3.804719], [7.600288, 5.702053, 5.705325], [9.499334, 3.801289, 5.705325], [9.499334, 5.702053, 3.804561], [7.601297, 3.801447, 7.605931], [7.601456, 5.702053, 9.503968], [9.501271, 3.800263, 9.505904], [9.499334, 5.702053, 7.606089], [7.595174, 7.596535, 0.005775], [7.602482, 9.502632, 1.904746], [9.501271, 7.603844, 1.904746], [9.511261, 9.512623, 0.005775], [7.601297, 7.602659, 3.804719], [7.601456, 9.500696, 5.705325], [9.499334, 7.602818, 5.705325], [9.501271, 9.502632, 3.803534], [7.601297, 7.602659, 7.605931], [7.602482, 9.502632, 9.505904], [9.501271, 7.603844, 9.505904], [9.501271, 9.502632, 7.607116]]}, "relaxed_by_dft_angstrom": {"symbols": ["Ru", "Rh", "Rh", "Rh", "Rh", "Rh", "Rh", "Rh", "Rh", "Rh", "Rh", "Rh", "Rh", "Rh", "Rh", "Rh", "Rh", "Rh", "Rh", "Rh", "Rh", "Rh", "Rh", "Rh", "Rh", "Rh", "Rh", "Rh", "Rh", "Rh", "Rh", "Rh", "Rh", "Rh", "Rh", "Rh", "Rh", "Rh", "Rh", "Rh", "Rh", "Rh", "Rh", "Rh", "Rh", "Rh", "Rh", "Rh", "Rh", "Rh", "Rh", "Rh", "Rh", "Rh", "Rh", "Rh", "Rh", "Rh", "Rh", "Rh", "Rh", "Rh", "Rh", "Rh", "Rh", "Rh", "Rh", "Rh", "Rh", "Rh", "Rh", "Rh", "Rh", "Rh", "Rh", "Rh", "Rh", "Rh", "Rh", "Rh", "Rh", "Rh", "Rh", "Rh", "Rh", "Rh", "Rh", "Rh", "Rh", "Rh", "Rh", "Rh", "Rh", "Rh", "Rh", "Rh", "Rh", "Rh", "Rh", "Rh", "Rh", "Rh", "Rh", "Rh", "Rh", "Rh", "Rh", "Rh"], "cell": [[11.3991, 0.0, 0.0], [0.0, 11.3991, 0.0], [0.0, 0.0, 11.3991]], "positions": [[0.001142, 0.002503, 0.005775], [0.001142, 1.891483, 1.894755], [1.890122, 0.002503, 1.894755], [1.890122, 1.891483, 0.005775], [0.001142, 0.002503, 3.809279], [0.001142, 1.902605, 5.705325], [1.901244, 0.002503, 5.705325], [1.900113, 1.901474, 3.803534], [0.001142, 0.002503, 7.601371], [0.001142, 1.891483, 9.515895], [1.890122, 0.002503, 9.515895], [1.900113, 1.901474, 7.607116], [0.001142, 3.806007, 0.005775], [0.001142, 5.702053, 1.905877], [1.900113, 3.800262, 1.904746], [1.901244, 5.702053, 0.005775], [0.001142, 3.807571, 3.810843], [0.001142, 5.702053, 5.705325], [1.902049, 3.801289, 5.705325], [1.902049, 5.702053, 3.804561], [0.001142, 3.807571, 7.599807], [0.001142, 5.702053, 9.504773], [1.900113, 3.800262, 9.505904], [1.902049, 5.702053, 7.606089], [0.001142, 7.598099, 0.005775], [0.001142, 9.512623, 1.894755], [1.900113, 7.603844, 1.904746], [1.890122, 9.512623, 0.005775], [0.001142, 7.596535, 3.810843], [0.001142, 9.501501, 5.705325], [1.902049, 7.602817, 5.705325], [1.900113, 9.502632, 3.803534], [0.001142, 7.596535, 7.599807], [0.001142, 9.512623, 9.515895], [1.900113, 7.603844, 9.505904], [1.900113, 9.502632, 7.607116], [3.804646, 0.002503, 0.005775], [3.798901, 1.901474, 1.904746], [5.700692, 0.002503, 1.905877], [5.700692, 1.902605, 0.005775], [3.80621, 0.002503, 3.810843], [3.799927, 1.90341, 5.705325], [5.700692, 0.002503, 5.705325], [5.700692, 1.90341, 3.804561], [3.80621, 0.002503, 7.599807], [3.798901, 1.901474, 9.505904], [5.700692, 0.002503, 9.504773], [5.700692, 1.90341, 7.606089], [3.80621, 3.807571, 0.005775], [3.799927, 5.702053, 1.906682], [5.700692, 3.801289, 1.906682], [5.700692, 5.702053, 0.005775], [3.800086, 3.801447, 3.804719], [3.801096, 5.702053, 5.705325], [5.700692, 3.802457, 5.705325], [5.700692, 5.702053, 3.805729], [3.800086, 3.801447, 7.605931], [3.799927, 5.702053, 9.503968], [5.700692, 3.801289, 9.503968], [5.700692, 5.702053, 7.604921], [3.80621, 7.596535, 0.005775], [3.798901, 9.502632, 1.904746], [5.700692, 7.602817, 1.906682], [5.700692, 9.501501, 0.005775], [3.800086, 7.602659, 3.804719], [3.799927, 9.500696, 5.705325], [5.700692, 7.601649, 5.705325], [5.700692, 9.500696, 3.804561], [3.800086, 7.602659, 7.605931], [3.798901, 9.502632, 9.505904], [5.700692, 7.602817, 9.503968], [5.700692, 9.500696, 7.606089], [7.596737, 0.002503, 0.005775], [7.602482, 1.901474, 1.904746], [9.511261, 0.002503, 1.894755], [9.511261, 1.891483, 0.005775], [7.595174, 0.002503, 3.810843], [7.601456, 1.90341, 5.705325], [9.50014, 0.002503, 5.705325], [9.501271, 1.901474, 3.803534], [7.595174, 0.002503, 7.599807], [7.602482, 1.901474, 9.505904], [9.511261, 0.002503, 9.515895], [9.501271, 1.901474, 7.607116], [7.595174, 3.807571, 0.005775], [7.601456, 5.702053, 1.906682], [9.501271, 3.800262, 1.904746], [9.50014, 5.702053, 0.005775], [7.601298, 3.801447, 3.804719], [7.600288, 5.702053, 5.705325], [9.499335, 3.801289, 5.705325], [9.499335, 5.702053, 3.804561], [7.601298, 3.801447, 7.605931], [7.601456, 5.702053, 9.503968], [9.501271, 3.800262, 9.505904], [9.499335, 5.702053, 7.606089], [7.595174, 7.596535, 0.005775], [7.602482, 9.502632, 1.904746], [9.501271, 7.603844, 1.904746], [9.511261, 9.512623, 0.005775], [7.601298, 7.602659, 3.804719], [7.601456, 9.500696, 5.705325], [9.499335, 7.602817, 5.705325], [9.501271, 9.502632, 3.803534], [7.601298, 7.602659, 7.605931], [7.602482, 9.502632, 9.505904], [9.501271, 7.603844, 9.505904], [9.501271, 9.502632, 7.607116]]}}, {"cell": "clean Σ5(210) tilt boundary", "k_mesh": [4, 4, 2], "energy_eV": -564531.9694971903, "stress_GPa": [[2.7026, -0.0021, 0.0071], [-0.0021, 3.1722, 0.1587], [0.0071, 0.1587, -0.5658]], "total_site_moment_bohr_magnetons": 0.0, "start_made_by": "relaxation in the learned potential PET-OMat", "start_angstrom": {"symbols": ["Rh", "Rh", "Rh", "Rh", "Rh", "Rh", "Rh", "Rh", "Rh", "Rh", "Rh", "Rh", "Rh", "Rh", "Rh", "Rh", "Rh", "Rh", "Rh", "Rh", "Rh", "Rh", "Rh", "Rh", "Rh", "Rh", "Rh", "Rh", "Rh", "Rh", "Rh", "Rh", "Rh", "Rh", "Rh", "Rh", "Rh", "Rh", "Rh", "Rh", "Rh", "Rh", "Rh", "Rh", "Rh", "Rh", "Rh", "Rh", "Rh", "Rh", "Rh", "Rh", "Rh", "Rh", "Rh", "Rh", "Rh", "Rh", "Rh", "Rh", "Rh", "Rh", "Rh", "Rh", "Rh", "Rh", "Rh", "Rh", "Rh", "Rh", "Rh", "Rh", "Rh", "Rh", "Rh", "Rh", "Rh", "Rh", "Rh", "Rh", "Rh", "Rh", "Rh", "Rh", "Rh", "Rh", "Rh", "Rh"], "cell": [[7.5994, 0.0, 0.0], [0.0, 8.496387, -0.0], [1.89985, 0.849639, 19.427952]], "positions": [[7.596911, 0.836506, 15.005157], [1.896369, 2.531126, 16.192965], [7.596736, 4.255372, 16.850908], [7.596202, 1.684321, 17.705224], [1.896916, 3.423591, 18.623136], [9.496201, 0.852896, 19.439225], [1.896686, 1.680757, 0.827361], [3.796801, 3.420027, 1.745274], [3.796267, 0.848975, 2.59959], [1.897233, 2.573221, 3.257532], [1.896242, 8.516035, 4.44534], [1.897138, 2.530826, 13.818688], [3.796963, 4.25387, 13.189652], [7.596602, 1.695828, 12.287103], [1.897002, 3.428411, 11.379844], [1.896753, 0.853775, 10.612865], [7.596351, 2.552174, 9.725249], [1.896849, 4.250572, 8.837632], [1.896601, 1.675936, 8.070653], [3.7964, 3.408519, 7.163394], [7.59604, 0.850477, 6.260846], [1.896464, 2.573521, 5.631809], [1.897361, 5.0847, 15.005157], [3.796219, 6.77932, 16.192965], [1.897186, 8.503566, 16.850908], [1.896652, 5.932514, 17.705224], [3.796766, 7.671784, 18.623136], [3.796651, 5.10109, 19.439225], [3.796536, 5.928951, 0.827361], [5.696651, 7.668221, 1.745274], [5.696117, 5.097169, 2.59959], [3.797083, 6.821415, 3.257532], [3.796092, 4.267841, 4.44534], [3.796988, 6.77902, 13.818688], [5.696813, 8.502064, 13.189652], [1.897052, 5.944022, 12.287103], [3.796852, 7.676605, 11.379844], [3.796603, 5.101969, 10.612865], [1.896801, 6.800368, 9.725249], [3.796699, 8.498766, 8.837632], [3.796451, 5.92413, 8.070653], [5.69625, 7.656713, 7.163394], [1.89649, 5.098671, 6.260846], [3.796314, 6.821715, 5.631809], [3.797211, 0.836506, 15.005157], [5.696069, 2.531126, 16.192965], [3.797036, 4.255372, 16.850908], [3.796502, 1.684321, 17.705224], [5.696616, 3.423591, 18.623136], [5.696501, 0.852896, 19.439225], [5.696386, 1.680757, 0.827361], [7.596501, 3.420027, 1.745274], [7.595967, 0.848975, 2.59959], [5.696933, 2.573221, 3.257532], [5.695942, 8.516035, 4.44534], [5.696838, 2.530826, 13.818688], [7.596663, 4.25387, 13.189652], [3.796902, 1.695828, 12.287103], [5.696702, 3.428411, 11.379844], [5.696453, 0.853775, 10.612865], [3.796651, 2.552174, 9.725249], [5.696549, 4.250572, 8.837632], [5.696301, 1.675936, 8.070653], [7.5961, 3.408519, 7.163394], [3.79634, 0.850477, 6.260846], [5.696164, 2.573521, 5.631809], [5.697061, 5.0847, 15.005157], [7.595919, 6.77932, 16.192965], [5.696886, 8.503566, 16.850908], [5.696352, 5.932514, 17.705224], [7.596466, 7.671784, 18.623136], [7.596351, 5.10109, 19.439225], [7.596236, 5.928951, 0.827361], [1.896951, 7.668221, 1.745274], [1.896417, 5.097169, 2.59959], [7.596783, 6.821415, 3.257532], [7.595792, 4.267841, 4.44534], [7.596688, 6.77902, 13.818688], [1.897113, 8.502064, 13.189652], [5.696752, 5.944022, 12.287103], [7.596552, 7.676605, 11.379844], [7.596303, 5.101969, 10.612865], [5.696501, 6.800368, 9.725249], [7.596399, 8.498766, 8.837632], [7.596151, 5.92413, 8.070653], [1.89655, 7.656713, 7.163394], [5.69619, 5.098671, 6.260846], [7.596014, 6.821715, 5.631809]]}, "relaxed_by_dft_angstrom": {"symbols": ["Rh", "Rh", "Rh", "Rh", "Rh", "Rh", "Rh", "Rh", "Rh", "Rh", "Rh", "Rh", "Rh", "Rh", "Rh", "Rh", "Rh", "Rh", "Rh", "Rh", "Rh", "Rh", "Rh", "Rh", "Rh", "Rh", "Rh", "Rh", "Rh", "Rh", "Rh", "Rh", "Rh", "Rh", "Rh", "Rh", "Rh", "Rh", "Rh", "Rh", "Rh", "Rh", "Rh", "Rh", "Rh", "Rh", "Rh", "Rh", "Rh", "Rh", "Rh", "Rh", "Rh", "Rh", "Rh", "Rh", "Rh", "Rh", "Rh", "Rh", "Rh", "Rh", "Rh", "Rh", "Rh", "Rh", "Rh", "Rh", "Rh", "Rh", "Rh", "Rh", "Rh", "Rh", "Rh", "Rh", "Rh", "Rh", "Rh", "Rh", "Rh", "Rh", "Rh", "Rh", "Rh", "Rh", "Rh", "Rh"], "cell": [[7.5994, 0.0, 0.0], [0.0, 8.496387, 0.0], [1.89985, 0.849639, 19.427952]], "positions": [[7.595962, 0.841296, 15.005958], [1.896758, 2.525566, 16.189626], [7.596158, 4.248913, 16.848943], [7.596286, 1.689015, 17.716174], [1.896842, 3.413995, 18.619415], [9.496201, 0.852897, 19.439225], [1.896761, 1.690352, 0.831082], [3.796716, 3.415333, 1.734323], [3.796845, 0.855435, 2.601555], [1.896845, 2.578782, 3.260871], [1.89719, 8.511245, 4.444539], [1.896626, 2.529513, 13.820144], [3.796508, 4.249525, 13.188499], [7.596105, 1.703137, 12.272318], [1.896562, 3.425291, 11.381947], [1.896592, 0.853884, 10.609467], [7.596351, 2.552174, 9.725249], [1.89701, 4.250464, 8.84103], [1.89704, 1.679057, 8.068551], [3.796898, 3.40121, 7.178179], [7.596494, 0.854823, 6.261998], [1.896976, 2.574835, 5.630353], [1.896412, 5.08949, 15.005958], [3.796608, 6.773759, 16.189626], [1.896608, 8.497106, 16.848943], [1.896736, 5.937208, 17.716174], [3.796692, 7.662189, 18.619415], [3.796651, 5.10109, 19.439225], [3.796611, 5.938546, 0.831082], [5.696566, 7.663527, 1.734323], [5.696695, 5.103628, 2.601555], [3.796695, 6.826975, 3.260871], [3.79704, 4.263051, 4.444539], [3.796476, 6.777706, 13.820144], [5.696358, 8.497718, 13.188499], [1.896555, 5.951331, 12.272318], [3.796412, 7.673484, 11.381947], [3.796442, 5.102077, 10.609467], [1.896801, 6.800367, 9.725249], [3.79686, 8.498657, 8.84103], [3.79689, 5.92725, 8.068551], [5.696748, 7.649404, 7.178179], [1.896944, 5.103017, 6.261998], [3.796826, 6.823028, 5.630353], [3.796262, 0.841296, 15.005958], [5.696458, 2.525566, 16.189626], [3.796458, 4.248913, 16.848943], [3.796586, 1.689015, 17.716174], [5.696542, 3.413995, 18.619415], [5.696501, 0.852897, 19.439225], [5.696461, 1.690352, 0.831082], [7.596416, 3.415333, 1.734323], [7.596545, 0.855435, 2.601555], [5.696545, 2.578782, 3.260871], [5.69689, 8.511245, 4.444539], [5.696326, 2.529513, 13.820144], [7.596208, 4.249525, 13.188499], [3.796405, 1.703137, 12.272318], [5.696262, 3.425291, 11.381947], [5.696292, 0.853884, 10.609467], [3.796651, 2.552174, 9.725249], [5.69671, 4.250464, 8.84103], [5.69674, 1.679057, 8.068551], [7.596598, 3.40121, 7.178179], [3.796794, 0.854823, 6.261998], [5.696676, 2.574835, 5.630353], [5.696112, 5.08949, 15.005958], [7.596308, 6.773759, 16.189626], [5.696308, 8.497106, 16.848943], [5.696436, 5.937208, 17.716174], [7.596392, 7.662189, 18.619415], [7.596351, 5.10109, 19.439225], [7.596311, 5.938546, 0.831082], [1.896866, 7.663527, 1.734323], [1.896995, 5.103628, 2.601555], [7.596395, 6.826975, 3.260871], [7.59674, 4.263051, 4.444539], [7.596176, 6.777706, 13.820144], [1.896658, 8.497718, 13.188499], [5.696255, 5.951331, 12.272318], [7.596112, 7.673484, 11.381947], [7.596142, 5.102077, 10.609467], [5.696501, 6.800367, 9.725249], [7.59656, 8.498657, 8.84103], [7.59659, 5.92725, 8.068551], [1.897048, 7.649404, 7.178179], [5.696644, 5.103017, 6.261998], [7.596526, 6.823028, 5.630353]]}}, {"cell": "Σ5(210) tilt boundary with one Ru", "site": "in place of one Rh, 0.1 Å from site 1, with like sites only 2.37 Å apart, 10 neighbours at 2.34–2.88 Å and the next at 3.63", "energy_from_the_grain_eV": -0.081, "k_mesh": [4, 4, 2], "energy_eV": -564007.4423813308, "stress_GPa": [[2.7135, -0.0032, 0.0054], [-0.0032, 3.1468, 0.2844], [0.0054, 0.2844, -0.3519]], "total_site_moment_bohr_magnetons": 0.0, "start_made_by": "relaxation in the learned potential PET-OMat", "start_angstrom": {"symbols": ["Rh", "Rh", "Rh", "Rh", "Rh", "Rh", "Rh", "Rh", "Rh", "Rh", "Rh", "Rh", "Rh", "Rh", "Rh", "Rh", "Rh", "Rh", "Rh", "Rh", "Rh", "Rh", "Rh", "Rh", "Rh", "Rh", "Rh", "Rh", "Rh", "Rh", "Rh", "Rh", "Rh", "Rh", "Rh", "Rh", "Rh", "Rh", "Rh", "Rh", "Rh", "Rh", "Rh", "Rh", "Rh", "Rh", "Rh", "Rh", "Rh", "Rh", "Rh", "Rh", "Rh", "Rh", "Rh", "Rh", "Rh", "Rh", "Rh", "Rh", "Rh", "Rh", "Rh", "Rh", "Rh", "Rh", "Rh", "Rh", "Rh", "Rh", "Rh", "Rh", "Rh", "Rh", "Rh", "Ru", "Rh", "Rh", "Rh", "Rh", "Rh", "Rh", "Rh", "Rh", "Rh", "Rh", "Rh", "Rh"], "cell": [[7.5994, 0.0, 0.0], [0.0, 8.496387, 0.0], [1.89985, 0.849639, 19.427952]], "positions": [[7.596296, 0.847062, 15.006886], [1.898283, 2.5573, 16.195454], [7.596599, 4.28003, 16.856525], [7.599109, 1.719525, 17.724069], [1.898312, 3.44898, 18.627687], [9.497716, 0.889409, 19.441138], [1.897422, 1.720813, 0.838718], [3.798397, 3.439089, 1.737373], [3.798354, 0.885857, 2.596278], [1.897094, 2.616596, 3.262363], [1.899781, 8.524944, 4.42508], [1.89504, 2.506788, 13.824161], [3.79572, 4.231623, 13.196259], [7.595369, 1.682591, 12.276772], [1.895449, 3.402882, 11.388211], [1.896039, 0.83029, 10.615007], [7.594892, 2.529033, 9.729131], [1.895512, 4.226799, 8.846069], [1.894585, 1.654245, 8.073534], [3.796072, 3.379687, 7.182831], [7.595341, 0.834351, 6.270861], [1.898138, 2.547682, 5.633738], [1.895263, 5.09289, 15.006999], [3.799099, 6.809262, 16.194307], [1.898087, 8.524378, 16.859779], [1.898307, 5.96705, 17.719899], [3.799073, 7.69249, 18.630989], [3.798181, 5.136267, 19.447809], [3.797941, 5.972179, 0.846219], [5.713759, 7.686489, 1.763028], [5.717333, 5.14592, 2.630631], [3.797817, 6.861772, 3.273252], [3.796854, 4.263454, 4.438908], [3.795056, 6.752892, 13.824989], [5.695263, 8.479843, 13.196173], [1.896195, 5.931439, 12.277504], [3.794924, 7.650966, 11.390307], [3.795143, 5.079047, 10.615452], [1.89473, 6.777573, 9.729083], [3.795581, 8.474918, 8.849187], [3.795555, 5.90382, 8.075375], [5.697003, 7.625091, 7.182254], [1.89663, 5.084274, 6.268941], [3.795637, 6.79762, 5.636853], [3.794784, 0.84728, 15.007589], [5.69794, 2.559685, 16.192652], [3.798936, 4.280064, 16.856291], [3.796932, 1.719599, 17.724158], [5.697957, 3.447115, 18.627329], [5.698111, 0.889697, 19.43088], [5.698626, 1.720899, 0.838695], [7.59805, 3.450977, 1.735785], [7.597533, 0.872129, 2.624611], [5.699038, 2.616506, 3.262433], [5.693542, 8.525145, 4.424608], [5.695256, 2.505502, 13.823184], [7.594835, 4.232552, 13.19036], [3.795297, 1.683375, 12.277192], [5.694492, 3.403083, 11.388342], [5.694154, 0.830345, 10.615158], [3.795069, 2.529779, 9.729879], [5.695673, 4.226806, 8.846062], [5.69652, 1.654339, 8.073715], [7.59579, 3.380118, 7.180142], [3.795775, 0.834809, 6.276185], [5.692909, 2.547804, 5.633913], [5.695997, 5.094696, 15.008132], [7.596999, 6.809143, 16.193979], [5.69783, 8.526727, 16.856093], [5.698111, 5.970137, 17.728131], [7.59662, 7.692328, 18.630765], [7.598023, 5.136267, 19.447815], [7.59753, 5.976044, 0.859974], [1.882834, 7.686927, 1.763012], [1.879147, 5.145765, 2.630558], [7.597902, 6.884031, 3.263489], [7.596369, 4.254043, 4.437524], [7.594944, 6.753272, 13.824383], [1.895595, 8.48026, 13.195884], [5.694779, 5.932026, 12.277085], [7.594706, 7.651396, 11.3888], [7.594819, 5.079065, 10.615649], [5.695537, 6.777638, 9.72888], [7.595233, 8.473584, 8.844832], [7.595284, 5.902705, 8.074515], [1.895029, 7.625017, 7.182265], [5.695045, 5.08439, 6.268674], [7.594907, 6.789176, 5.601348]]}, "relaxed_by_dft_angstrom": {"symbols": ["Rh", "Rh", "Rh", "Rh", "Rh", "Rh", "Rh", "Rh", "Rh", "Rh", "Rh", "Rh", "Rh", "Rh", "Rh", "Rh", "Rh", "Rh", "Rh", "Rh", "Rh", "Rh", "Rh", "Rh", "Rh", "Rh", "Rh", "Rh", "Rh", "Rh", "Rh", "Rh", "Rh", "Rh", "Rh", "Rh", "Rh", "Rh", "Rh", "Rh", "Rh", "Rh", "Rh", "Rh", "Rh", "Rh", "Rh", "Rh", "Rh", "Rh", "Rh", "Rh", "Rh", "Rh", "Rh", "Rh", "Rh", "Rh", "Rh", "Rh", "Rh", "Rh", "Rh", "Rh", "Rh", "Rh", "Rh", "Rh", "Rh", "Rh", "Rh", "Rh", "Rh", "Rh", "Rh", "Ru", "Rh", "Rh", "Rh", "Rh", "Rh", "Rh", "Rh", "Rh", "Rh", "Rh", "Rh", "Rh"], "cell": [[7.5994, 0.0, 0.0], [0.0, 8.496387, 0.0], [1.89985, 0.849639, 19.427952]], "positions": [[7.596814, 0.848046, 15.005109], [1.897547, 2.562711, 16.195042], [7.596073, 4.283298, 16.85803], [7.599985, 1.72231, 17.722638], [1.897672, 3.454075, 18.62748], [9.497, 0.892141, 19.442505], [1.896525, 1.724733, 0.838091], [3.797509, 3.446046, 1.743002], [3.797485, 0.887831, 2.597828], [1.896416, 2.622255, 3.261949], [1.898162, 8.521085, 4.427638], [1.895569, 2.503847, 13.824354], [3.796142, 4.229051, 13.196663], [7.595079, 1.679459, 12.278625], [1.896132, 3.398909, 11.388455], [1.896708, 0.826318, 10.616573], [7.595723, 2.52597, 9.72765], [1.896178, 4.22193, 8.844943], [1.894961, 1.648556, 8.075497], [3.796149, 3.376498, 7.182146], [7.59588, 0.828348, 6.270466], [1.89995, 2.540871, 5.63332], [1.89603, 5.093922, 15.006074], [3.798592, 6.813728, 16.195114], [1.89717, 8.52704, 16.858644], [1.897473, 5.971425, 17.721144], [3.798138, 7.69745, 18.631353], [3.797886, 5.139839, 19.44957], [3.797295, 5.977569, 0.84572], [5.710237, 7.69375, 1.761484], [5.716132, 5.148866, 2.630877], [3.797735, 6.868579, 3.272611], [3.797067, 4.269028, 4.438389], [3.795364, 6.750386, 13.825924], [5.695672, 8.477373, 13.196425], [1.896222, 5.928068, 12.280631], [3.795628, 7.647227, 11.390016], [3.795686, 5.075622, 10.617355], [1.895562, 6.77462, 9.728222], [3.796042, 8.469567, 8.848359], [3.796034, 5.897701, 8.077187], [5.696521, 7.623137, 7.177917], [1.895119, 5.079423, 6.26547], [3.796029, 6.787848, 5.635885], [3.795427, 0.848784, 15.006473], [5.69754, 2.563845, 16.193989], [3.797999, 4.283625, 16.857737], [3.794259, 1.722441, 17.722523], [5.697186, 3.451854, 18.628744], [5.697188, 0.893883, 19.432889], [5.698137, 1.724817, 0.838038], [7.597149, 3.456555, 1.737797], [7.597164, 0.879539, 2.627782], [5.698747, 2.622219, 3.261958], [5.696143, 8.520956, 4.427266], [5.695518, 2.502961, 13.824359], [7.595397, 4.230159, 13.192097], [3.796134, 1.679847, 12.280073], [5.695311, 3.399514, 11.388459], [5.69472, 0.826461, 10.616409], [3.795816, 2.526813, 9.729575], [5.696012, 4.221803, 8.845141], [5.697232, 1.648559, 8.0754], [7.595837, 3.378312, 7.17741], [3.796274, 0.830534, 6.273041], [5.692019, 2.540996, 5.633299], [5.696377, 5.095323, 15.005628], [7.596176, 6.81265, 16.194921], [5.697295, 8.530662, 16.857636], [5.69708, 5.972257, 17.726796], [7.596342, 7.6974, 18.631096], [7.596551, 5.139768, 19.449478], [7.597015, 5.978102, 0.860003], [1.884666, 7.693772, 1.76198], [1.878831, 5.148928, 2.631003], [7.597121, 6.899525, 3.256133], [7.59682, 4.266097, 4.433502], [7.595442, 6.75146, 13.825401], [1.896099, 8.477524, 13.19598], [5.695246, 5.928684, 12.280439], [7.595524, 7.647644, 11.388507], [7.595449, 5.075203, 10.617576], [5.696312, 6.774715, 9.727855], [7.595758, 8.4678, 8.84377], [7.595859, 5.896568, 8.076938], [1.895773, 7.623222, 7.177793], [5.697326, 5.079576, 6.265197], [7.595845, 6.779641, 5.596564]]}}, {"cell": "Σ5(210) tilt boundary with one Ru", "site": "in place of one Rh, 0.0 Å from site 4, 12 neighbours at 2.57–2.82 Å and the next at 3.75", "energy_from_the_grain_eV": -0.032, "k_mesh": [4, 4, 2], "energy_eV": -564007.3935465039, "stress_GPa": [[2.7595, -0.0032, 0.0052], [-0.0032, 3.1484, 0.0991], [0.0052, 0.0991, -0.4528]], "total_site_moment_bohr_magnetons": 0.0, "start_made_by": "relaxation in the learned potential PET-OMat", "start_angstrom": {"symbols": ["Rh", "Rh", "Rh", "Rh", "Rh", "Rh", "Rh", "Rh", "Rh", "Rh", "Rh", "Rh", "Rh", "Rh", "Rh", "Rh", "Rh", "Rh", "Rh", "Rh", "Rh", "Rh", "Rh", "Rh", "Rh", "Rh", "Rh", "Rh", "Rh", "Rh", "Rh", "Rh", "Rh", "Rh", "Rh", "Ru", "Rh", "Rh", "Rh", "Rh", "Rh", "Rh", "Rh", "Rh", "Rh", "Rh", "Rh", "Rh", "Rh", "Rh", "Rh", "Rh", "Rh", "Rh", "Rh", "Rh", "Rh", "Rh", "Rh", "Rh", "Rh", "Rh", "Rh", "Rh", "Rh", "Rh", "Rh", "Rh", "Rh", "Rh", "Rh", "Rh", "Rh", "Rh", "Rh", "Rh", "Rh", "Rh", "Rh", "Rh", "Rh", "Rh", "Rh", "Rh", "Rh", "Rh", "Rh", "Rh"], "cell": [[7.5994, 0.0, 0.0], [0.0, 8.496387, 0.0], [1.89985, 0.849639, 19.427952]], "positions": [[7.597474, 0.840053, 15.005338], [1.898475, 2.55004, 16.192146], [7.600095, 4.273361, 16.850455], [7.596879, 1.713555, 17.721142], [1.898394, 3.438825, 18.623427], [9.497935, 0.877878, 19.44383], [1.898349, 1.714801, 0.836933], [3.798376, 3.438986, 1.741714], [3.798618, 0.87819, 2.607945], [1.898245, 2.603944, 3.26531], [1.896668, 8.517735, 4.447068], [1.895383, 2.519455, 13.82643], [3.786031, 4.243435, 13.181511], [7.599346, 1.686956, 12.277966], [1.894918, 3.42921, 11.39564], [1.895058, 0.834226, 10.61234], [7.596984, 2.538059, 9.733416], [1.895532, 4.232202, 8.848128], [1.89558, 1.66212, 8.076525], [3.796064, 3.38749, 7.185113], [7.594658, 0.841794, 6.27111], [1.895477, 2.55992, 5.636189], [1.895985, 5.104275, 14.990294], [3.799264, 6.803742, 16.196399], [1.8982, 8.520119, 16.855247], [1.898414, 5.96284, 17.723305], [3.79857, 7.687244, 18.628197], [3.798193, 5.125666, 19.442754], [3.798145, 5.961868, 0.83813], [5.698251, 7.687172, 1.741956], [5.698458, 5.125981, 2.608113], [3.798175, 6.85264, 3.265373], [3.795802, 4.267914, 4.447625], [3.792678, 6.755858, 13.823322], [5.695238, 8.483394, 13.182179], [1.895622, 5.935791, 12.295553], [3.781884, 7.647931, 11.394626], [3.790786, 5.090235, 10.62345], [1.894987, 6.772826, 9.750767], [3.793661, 8.481331, 8.851628], [3.794554, 5.912866, 8.077847], [5.695783, 7.633905, 7.187935], [1.895737, 5.092384, 6.272623], [3.79694, 6.805939, 5.63511], [3.79385, 0.839962, 15.00545], [5.698062, 2.558521, 16.19008], [3.795649, 4.273292, 16.850198], [3.799455, 1.713528, 17.721306], [5.698143, 3.438218, 18.625725], [5.698249, 0.877968, 19.444133], [5.698003, 1.714598, 0.837054], [7.598225, 3.438273, 1.740265], [7.598033, 0.878288, 2.60749], [5.698396, 2.604242, 3.264666], [5.696375, 8.516355, 4.448444], [5.694863, 2.494428, 13.823854], [7.603988, 4.243187, 13.181421], [3.791114, 1.686998, 12.277834], [5.69464, 3.409833, 11.393002], [5.694859, 0.843846, 10.613822], [3.792756, 2.538204, 9.733415], [5.695307, 4.230381, 8.841516], [5.695332, 1.661622, 8.076461], [7.595498, 3.387606, 7.185051], [3.796267, 0.841873, 6.271042], [5.695257, 2.558313, 5.634287], [5.695461, 5.091822, 15.001992], [7.597014, 6.803983, 16.196323], [5.697911, 8.522041, 16.854832], [5.698206, 5.959938, 17.722011], [7.597549, 7.687273, 18.628134], [7.598329, 5.125625, 19.442887], [7.597883, 5.962631, 0.838879], [1.898612, 7.687679, 1.742207], [1.898531, 5.125796, 2.608014], [7.598183, 6.852962, 3.265237], [7.597014, 4.267742, 4.448037], [7.597254, 6.755363, 13.823481], [1.895137, 8.474166, 13.190481], [5.69547, 5.935644, 12.280742], [7.607278, 7.647849, 11.39477], [7.598769, 5.090085, 10.623275], [5.694743, 6.784655, 9.735684], [7.596894, 8.481252, 8.851619], [7.595924, 5.912929, 8.077857], [1.896094, 7.637779, 7.177861], [5.69539, 5.090635, 6.268951], [7.593567, 6.805885, 5.635095]]}, "relaxed_by_dft_angstrom": {"symbols": ["Rh", "Rh", "Rh", "Rh", "Rh", "Rh", "Rh", "Rh", "Rh", "Rh", "Rh", "Rh", "Rh", "Rh", "Rh", "Rh", "Rh", "Rh", "Rh", "Rh", "Rh", "Rh", "Rh", "Rh", "Rh", "Rh", "Rh", "Rh", "Rh", "Rh", "Rh", "Rh", "Rh", "Rh", "Rh", "Ru", "Rh", "Rh", "Rh", "Rh", "Rh", "Rh", "Rh", "Rh", "Rh", "Rh", "Rh", "Rh", "Rh", "Rh", "Rh", "Rh", "Rh", "Rh", "Rh", "Rh", "Rh", "Rh", "Rh", "Rh", "Rh", "Rh", "Rh", "Rh", "Rh", "Rh", "Rh", "Rh", "Rh", "Rh", "Rh", "Rh", "Rh", "Rh", "Rh", "Rh", "Rh", "Rh", "Rh", "Rh", "Rh", "Rh", "Rh", "Rh", "Rh", "Rh", "Rh", "Rh"], "cell": [[7.5994, 0.0, 0.0], [0.0, 8.496387, 0.0], [1.89985, 0.849639, 19.427952]], "positions": [[7.598097, 0.840174, 15.00373], [1.897741, 2.556706, 16.192029], [7.598421, 4.274799, 16.852893], [7.597164, 1.714229, 17.719419], [1.897653, 3.442393, 18.625062], [9.497074, 0.879469, 19.444128], [1.897599, 1.716614, 0.836124], [3.79777, 3.441546, 1.741954], [3.797435, 0.879159, 2.60793], [1.89764, 2.605814, 3.264922], [1.896953, 8.519024, 4.447149], [1.895535, 2.515749, 13.826247], [3.787071, 4.241887, 13.184654], [7.599234, 1.684877, 12.280667], [1.895715, 3.422378, 11.395268], [1.89572, 0.834961, 10.612498], [7.597789, 2.537297, 9.732162], [1.896148, 4.230252, 8.848218], [1.896215, 1.65829, 8.076833], [3.795674, 3.387328, 7.182163], [7.595058, 0.83873, 6.269392], [1.896144, 2.556618, 5.635786], [1.896251, 5.105506, 14.992815], [3.800442, 6.80451, 16.197167], [1.897557, 8.522667, 16.855426], [1.897488, 5.963082, 17.721447], [3.797981, 7.690913, 18.627643], [3.797261, 5.127861, 19.443655], [3.797224, 5.963816, 0.838091], [5.69725, 7.689907, 1.743204], [5.697251, 5.127046, 2.608314], [3.797666, 6.855198, 3.266115], [3.795801, 4.269426, 4.446731], [3.789642, 6.755757, 13.822294], [5.695589, 8.482758, 13.1844], [1.895829, 5.938339, 12.294866], [3.785533, 7.646782, 11.391911], [3.790415, 5.087772, 10.625888], [1.896002, 6.771319, 9.750479], [3.793927, 8.478537, 8.849778], [3.795857, 5.909184, 8.079502], [5.696027, 7.635032, 7.184593], [1.896371, 5.088941, 6.270028], [3.797004, 6.802871, 5.635589], [3.794168, 0.840073, 15.003731], [5.697623, 2.55923, 16.191041], [3.79586, 4.27493, 16.853144], [3.797359, 1.714296, 17.719322], [5.697455, 3.441266, 18.625436], [5.697394, 0.879951, 19.443205], [5.697299, 1.716282, 0.836672], [7.597084, 3.441621, 1.742207], [7.597412, 0.879008, 2.607302], [5.697722, 2.606464, 3.265285], [5.697199, 8.517466, 4.445587], [5.695244, 2.4976, 13.823812], [7.604219, 4.242016, 13.184791], [3.791641, 1.684846, 12.280636], [5.695532, 3.407068, 11.391288], [5.695408, 0.841418, 10.617538], [3.79355, 2.5372, 9.732268], [5.695844, 4.226748, 8.839848], [5.695825, 1.659176, 8.079127], [7.596185, 3.387446, 7.18207], [3.796892, 0.838796, 6.269247], [5.695732, 2.555175, 5.634283], [5.69609, 5.096166, 14.999895], [7.594738, 6.804383, 16.197235], [5.697058, 8.523803, 16.855645], [5.697337, 5.960955, 17.721833], [7.596781, 7.690915, 18.627526], [7.597437, 5.127736, 19.444008], [7.597321, 5.964327, 0.837252], [1.897891, 7.690545, 1.743453], [1.897952, 5.126822, 2.60835], [7.597521, 6.85491, 3.265535], [7.598171, 4.26967, 4.446635], [7.600812, 6.755934, 13.822297], [1.895978, 8.472927, 13.192968], [5.695461, 5.932227, 12.283484], [7.605592, 7.646729, 11.391911], [7.600505, 5.087771, 10.62573], [5.695619, 6.784023, 9.734662], [7.59774, 8.478561, 8.849875], [7.595974, 5.909247, 8.079513], [1.896157, 7.635577, 7.178488], [5.695897, 5.087882, 6.26835], [7.594505, 6.802726, 5.635349]]}}, {"cell": "Σ5(210) tilt boundary with one Ru", "site": "in place of one Rh, 0.0 Å from site 5, 12 neighbours at 2.60–2.73 Å and the next at 3.75", "energy_from_the_grain_eV": 0.011, "k_mesh": [4, 4, 2], "energy_eV": -564007.3508254943, "stress_GPa": [[2.7086, -0.0028, 0.007], [-0.0028, 3.1937, 0.0665], [0.007, 0.0665, -0.4499]], "total_site_moment_bohr_magnetons": 0.0, "start_made_by": "relaxation in the learned potential PET-OMat", "start_angstrom": {"symbols": ["Rh", "Rh", "Rh", "Rh", "Rh", "Rh", "Rh", "Rh", "Rh", "Rh", "Rh", "Rh", "Rh", "Rh", "Rh", "Rh", "Rh", "Rh", "Rh", "Rh", "Rh", "Rh", "Rh", "Rh", "Rh", "Rh", "Rh", "Rh", "Rh", "Rh", "Rh", "Rh", "Rh", "Rh", "Rh", "Rh", "Ru", "Rh", "Rh", "Rh", "Rh", "Rh", "Rh", "Rh", "Rh", "Rh", "Rh", "Rh", "Rh", "Rh", "Rh", "Rh", "Rh", "Rh", "Rh", "Rh", "Rh", "Rh", "Rh", "Rh", "Rh", "Rh", "Rh", "Rh", "Rh", "Rh", "Rh", "Rh", "Rh", "Rh", "Rh", "Rh", "Rh", "Rh", "Rh", "Rh", "Rh", "Rh", "Rh", "Rh", "Rh", "Rh", "Rh", "Rh", "Rh", "Rh", "Rh", "Rh"], "cell": [[7.5994, 0.0, 0.0], [0.0, 8.496387, 0.0], [1.89985, 0.849639, 19.427952]], "positions": [[7.595738, 0.855402, 15.019945], [1.89829, 2.560226, 16.1912], [7.597452, 4.278335, 16.854666], [7.597726, 1.718841, 17.723], [1.898532, 3.443922, 18.626391], [9.497069, 0.883099, 19.44488], [1.898135, 1.719541, 0.838478], [3.798272, 3.443047, 1.741821], [3.798206, 0.882446, 2.608233], [1.897957, 2.610151, 3.265143], [1.896131, 8.516087, 4.448208], [1.89847, 2.500759, 13.821632], [3.795683, 4.232079, 13.19934], [7.595321, 1.684401, 12.273868], [1.896627, 3.403118, 11.389857], [1.906324, 0.820206, 10.619948], [7.594993, 2.544664, 9.72626], [1.898092, 4.231847, 8.850218], [1.895632, 1.659328, 8.077009], [3.796107, 3.381259, 7.184992], [7.595442, 0.838948, 6.273183], [1.894983, 2.55237, 5.634229], [1.896606, 5.098414, 15.004484], [3.797948, 6.817591, 16.195491], [1.898639, 8.526739, 16.857419], [1.897664, 5.966695, 17.721647], [3.797982, 7.692788, 18.630453], [3.798181, 5.131019, 19.443051], [3.79846, 5.966968, 0.838301], [5.698056, 7.691402, 1.742312], [5.697546, 5.130352, 2.608514], [3.79776, 6.857596, 3.265798], [3.796416, 4.270437, 4.450419], [3.79532, 6.736925, 13.820955], [5.687632, 8.47611, 13.177416], [1.902129, 5.940644, 12.270832], [3.79539, 7.653892, 11.393269], [3.795143, 5.094189, 10.623337], [1.905959, 6.785773, 9.741795], [3.795536, 8.471621, 8.864034], [3.795556, 5.905576, 8.074251], [5.696194, 7.632281, 7.186808], [1.896812, 5.088141, 6.268998], [3.795597, 6.805234, 5.635841], [3.795433, 0.844461, 15.001352], [5.697522, 2.560453, 16.191072], [3.797693, 4.279233, 16.852719], [3.798065, 1.71983, 17.723541], [5.697416, 3.443956, 18.626417], [5.698535, 0.883167, 19.444853], [5.697702, 1.719287, 0.838367], [7.597847, 3.443263, 1.741348], [7.597985, 0.882032, 2.608486], [5.69812, 2.609924, 3.265372], [5.696966, 8.516295, 4.448096], [5.692344, 2.500586, 13.821747], [7.595283, 4.22153, 13.203459], [3.795505, 1.665919, 12.27255], [5.693506, 3.4031, 11.389919], [5.684193, 0.820351, 10.619901], [3.795131, 2.529703, 9.727552], [5.69326, 4.231924, 8.850219], [5.695615, 1.659392, 8.077095], [7.595884, 3.383403, 7.184837], [3.795763, 0.841724, 6.262697], [5.696196, 2.552569, 5.634479], [5.694811, 5.099192, 15.004871], [7.597606, 6.810626, 16.190377], [5.696922, 8.526822, 16.857506], [5.698377, 5.966792, 17.721805], [7.597634, 7.691553, 18.626926], [7.597766, 5.130739, 19.443581], [7.597052, 5.966851, 0.837802], [1.898342, 7.691202, 1.74101], [1.898964, 5.130379, 2.608343], [7.598044, 6.856751, 3.264712], [7.596383, 4.269676, 4.446046], [7.595027, 6.750966, 13.821581], [1.903263, 8.476183, 13.177861], [5.688987, 5.940716, 12.270638], [7.594806, 7.652591, 11.391519], [7.594918, 5.082186, 10.615692], [5.684234, 6.785947, 9.741829], [7.595339, 8.478099, 8.852251], [7.59525, 5.902715, 8.068112], [1.895976, 7.632286, 7.186822], [5.694696, 5.088181, 6.269009], [7.595336, 6.804422, 5.634735]]}, "relaxed_by_dft_angstrom": {"symbols": ["Rh", "Rh", "Rh", "Rh", "Rh", "Rh", "Rh", "Rh", "Rh", "Rh", "Rh", "Rh", "Rh", "Rh", "Rh", "Rh", "Rh", "Rh", "Rh", "Rh", "Rh", "Rh", "Rh", "Rh", "Rh", "Rh", "Rh", "Rh", "Rh", "Rh", "Rh", "Rh", "Rh", "Rh", "Rh", "Rh", "Ru", "Rh", "Rh", "Rh", "Rh", "Rh", "Rh", "Rh", "Rh", "Rh", "Rh", "Rh", "Rh", "Rh", "Rh", "Rh", "Rh", "Rh", "Rh", "Rh", "Rh", "Rh", "Rh", "Rh", "Rh", "Rh", "Rh", "Rh", "Rh", "Rh", "Rh", "Rh", "Rh", "Rh", "Rh", "Rh", "Rh", "Rh", "Rh", "Rh", "Rh", "Rh", "Rh", "Rh", "Rh", "Rh", "Rh", "Rh", "Rh", "Rh", "Rh", "Rh"], "cell": [[7.5994, 0.0, 0.0], [0.0, 8.496387, 0.0], [1.89985, 0.849639, 19.427952]], "positions": [[7.595916, 0.856822, 15.02182], [1.896009, 2.563103, 16.19226], [7.596958, 4.281214, 16.85384], [7.596872, 1.720106, 17.722634], [1.898061, 3.448433, 18.625847], [9.496836, 0.885627, 19.445128], [1.897725, 1.722037, 0.837451], [3.797393, 3.446832, 1.743652], [3.797421, 0.884143, 2.61022], [1.897319, 2.612882, 3.265533], [1.895841, 8.517583, 4.446677], [1.898774, 2.500503, 13.82291], [3.795913, 4.22872, 13.199082], [7.595502, 1.682469, 12.277067], [1.897827, 3.401066, 11.388961], [1.90622, 0.820278, 10.622759], [7.595653, 2.541549, 9.72518], [1.898849, 4.229691, 8.849765], [1.897189, 1.654567, 8.07936], [3.796176, 3.380447, 7.182074], [7.595771, 0.836197, 6.272615], [1.895748, 2.547883, 5.634518], [1.897589, 5.099765, 15.002211], [3.797422, 6.823737, 16.194246], [1.896887, 8.528477, 16.858332], [1.897832, 5.969157, 17.719092], [3.797484, 7.696786, 18.630759], [3.797458, 5.133193, 19.442908], [3.797793, 5.969132, 0.837323], [5.697072, 7.695397, 1.743287], [5.697057, 5.131964, 2.608373], [3.797401, 6.859935, 3.266109], [3.796914, 4.27245, 4.449278], [3.795702, 6.735818, 13.820029], [5.68999, 8.474235, 13.179311], [1.901337, 5.936828, 12.274934], [3.795819, 7.652917, 11.392447], [3.795683, 5.090962, 10.624632], [1.905552, 6.782376, 9.740279], [3.796093, 8.466646, 8.865562], [3.796196, 5.900789, 8.07349], [5.696448, 7.631366, 7.185712], [1.897294, 5.084319, 6.26772], [3.796029, 6.801991, 5.635781], [3.796278, 0.845287, 15.000071], [5.698895, 2.563427, 16.192389], [3.797024, 4.281951, 16.851414], [3.797239, 1.721465, 17.720438], [5.696641, 3.448507, 18.625778], [5.697291, 0.885642, 19.445629], [5.696917, 1.721874, 0.837523], [7.597169, 3.447178, 1.742498], [7.597197, 0.883913, 2.607917], [5.697824, 2.613154, 3.265954], [5.698275, 8.517354, 4.44598], [5.692434, 2.500269, 13.823024], [7.595614, 4.221482, 13.202261], [3.795781, 1.66327, 12.27752], [5.693772, 3.401057, 11.389018], [5.68528, 0.820335, 10.622856], [3.795956, 2.529094, 9.727915], [5.693412, 4.229643, 8.849811], [5.695088, 1.654507, 8.079337], [7.595873, 3.382303, 7.183176], [3.796376, 0.837504, 6.262442], [5.696342, 2.547743, 5.634669], [5.694968, 5.099666, 15.002148], [7.597113, 6.813853, 16.190605], [5.697355, 8.528646, 16.858611], [5.696612, 5.969355, 17.719172], [7.597013, 7.695392, 18.627243], [7.596918, 5.13339, 19.443386], [7.596502, 5.969086, 0.836955], [1.897778, 7.695098, 1.74264], [1.897854, 5.132069, 2.608228], [7.597404, 6.860407, 3.264845], [7.596908, 4.270987, 4.445076], [7.595293, 6.750416, 13.821341], [1.901829, 8.474289, 13.179531], [5.690194, 5.936731, 12.274957], [7.595516, 7.649634, 11.389969], [7.595465, 5.079103, 10.615933], [5.686401, 6.782338, 9.740368], [7.595793, 8.475516, 8.85076], [7.595908, 5.89864, 8.069099], [1.895916, 7.631651, 7.185556], [5.695217, 5.084344, 6.267473], [7.595744, 6.799477, 5.634344]]}}, {"cell": "clean Σ9(221) tilt boundary", "k_mesh": [4, 4, 2], "energy_eV": -615856.3910071611, "stress_GPa": [[0.2942, -0.0, -0.0], [-0.0, -0.4854, -0.0], [-0.0, -0.0, -0.7075]], "total_site_moment_bohr_magnetons": 0.0, "start_made_by": "relaxation in the learned potential PET-OMat", "start_angstrom": {"symbols": ["Rh", "Rh", "Rh", "Rh", "Rh", "Rh", "Rh", "Rh", "Rh", "Rh", "Rh", "Rh", "Rh", "Rh", "Rh", "Rh", "Rh", "Rh", "Rh", "Rh", "Rh", "Rh", "Rh", "Rh", "Rh", "Rh", "Rh", "Rh", "Rh", "Rh", "Rh", "Rh", "Rh", "Rh", "Rh", "Rh", "Rh", "Rh", "Rh", "Rh", "Rh", "Rh", "Rh", "Rh", "Rh", "Rh", "Rh", "Rh", "Rh", "Rh", "Rh", "Rh", "Rh", "Rh", "Rh", "Rh", "Rh", "Rh", "Rh", "Rh", "Rh", "Rh", "Rh", "Rh", "Rh", "Rh", "Rh", "Rh", "Rh", "Rh", "Rh", "Rh", "Rh", "Rh", "Rh", "Rh", "Rh", "Rh", "Rh", "Rh", "Rh", "Rh", "Rh", "Rh", "Rh", "Rh", "Rh", "Rh", "Rh", "Rh", "Rh", "Rh", "Rh", "Rh", "Rh", "Rh"], "cell": [[8.060381, -0.0, -0.0], [-0.0, 8.060381, -0.0], [0.0, 0.0, 20.782022]], "positions": [[3.3586, 7.579174, 16.051456], [4.701997, 1.852554, 16.621307], [3.3586, 4.03587, 17.299337], [4.701997, 6.291034, 17.965432], [3.3586, 0.482644, 18.555604], [4.701997, 2.700612, 19.188815], [3.3586, 4.92499, 19.835748], [4.701997, 7.198304, 20.455529], [0.671807, 1.362302, 0.320441], [2.015203, 3.58027, 0.953652], [0.671807, 5.832261, 1.543824], [2.015203, 0.027043, 2.209919], [0.671807, 2.21036, 2.887949], [2.015203, 4.54412, 3.4578], [0.671807, 6.694467, 4.010562], [2.015203, 2.664277, 5.107683], [2.015203, 5.428828, 15.498694], [3.3586, 1.398637, 14.401573], [2.015203, 3.548984, 13.848811], [3.3586, 5.882744, 13.27896], [2.015203, 8.066061, 12.600929], [3.3586, 2.260843, 11.934835], [2.015203, 4.512834, 11.344663], [3.3586, 6.730802, 10.711452], [2.015203, 0.8948, 10.064519], [3.3586, 3.168114, 9.444737], [2.015203, 5.392493, 8.797804], [3.3586, 7.61046, 8.164593], [2.015203, 1.80207, 7.574421], [3.3586, 4.057234, 6.908327], [2.015203, 6.240551, 6.230296], [3.3586, 0.51393, 5.660445], [6.045394, 7.579174, 16.051456], [7.388791, 1.852554, 16.621307], [6.045394, 4.03587, 17.299337], [7.388791, 6.291034, 17.965432], [6.045394, 0.482644, 18.555604], [7.388791, 2.700612, 19.188815], [6.045394, 4.92499, 19.835748], [7.388791, 7.198304, 20.455529], [3.3586, 1.362302, 0.320441], [4.701997, 3.58027, 0.953652], [3.3586, 5.832261, 1.543824], [4.701997, 0.027043, 2.209919], [3.3586, 2.21036, 2.887949], [4.701997, 4.54412, 3.4578], [3.3586, 6.694467, 4.010562], [4.701997, 2.664277, 5.107683], [4.701997, 5.428828, 15.498694], [6.045394, 1.398637, 14.401573], [4.701997, 3.548984, 13.848811], [6.045394, 5.882744, 13.27896], [4.701997, 8.066061, 12.600929], [6.045394, 2.260843, 11.934835], [4.701997, 4.512834, 11.344663], [6.045394, 6.730802, 10.711452], [4.701997, 0.8948, 10.064519], [6.045394, 3.168114, 9.444737], [4.701997, 5.392493, 8.797804], [6.045394, 7.61046, 8.164593], [4.701997, 1.80207, 7.574421], [6.045394, 4.057234, 6.908327], [4.701997, 6.240551, 6.230296], [6.045394, 0.51393, 5.660445], [0.671807, 7.579174, 16.051456], [2.015203, 1.852554, 16.621307], [0.671807, 4.03587, 17.299337], [2.015203, 6.291034, 17.965432], [0.671807, 0.482644, 18.555604], [2.015203, 2.700612, 19.188815], [0.671807, 4.92499, 19.835748], [2.015203, 7.198304, 20.455529], [6.045394, 1.362302, 0.320441], [7.388791, 3.58027, 0.953652], [6.045394, 5.832261, 1.543824], [7.388791, 0.027043, 2.209919], [6.045394, 2.21036, 2.887949], [7.388791, 4.54412, 3.4578], [6.045394, 6.694467, 4.010562], [7.388791, 2.664277, 5.107683], [7.388791, 5.428828, 15.498694], [0.671807, 1.398637, 14.401573], [7.388791, 3.548984, 13.848811], [0.671807, 5.882744, 13.27896], [7.388791, 8.066061, 12.600929], [0.671807, 2.260843, 11.934835], [7.388791, 4.512834, 11.344663], [0.671807, 6.730802, 10.711452], [7.388791, 0.8948, 10.064519], [0.671807, 3.168114, 9.444737], [7.388791, 5.392493, 8.797804], [0.671807, 7.61046, 8.164593], [7.388791, 1.80207, 7.574421], [0.671807, 4.057234, 6.908327], [7.388791, 6.240551, 6.230296], [0.671807, 0.51393, 5.660445]]}, "relaxed_by_dft_angstrom": {"symbols": ["Rh", "Rh", "Rh", "Rh", "Rh", "Rh", "Rh", "Rh", "Rh", "Rh", "Rh", "Rh", "Rh", "Rh", "Rh", "Rh", "Rh", "Rh", "Rh", "Rh", "Rh", "Rh", "Rh", "Rh", "Rh", "Rh", "Rh", "Rh", "Rh", "Rh", "Rh", "Rh", "Rh", "Rh", "Rh", "Rh", "Rh", "Rh", "Rh", "Rh", "Rh", "Rh", "Rh", "Rh", "Rh", "Rh", "Rh", "Rh", "Rh", "Rh", "Rh", "Rh", "Rh", "Rh", "Rh", "Rh", "Rh", "Rh", "Rh", "Rh", "Rh", "Rh", "Rh", "Rh", "Rh", "Rh", "Rh", "Rh", "Rh", "Rh", "Rh", "Rh", "Rh", "Rh", "Rh", "Rh", "Rh", "Rh", "Rh", "Rh", "Rh", "Rh", "Rh", "Rh", "Rh", "Rh", "Rh", "Rh", "Rh", "Rh", "Rh", "Rh", "Rh", "Rh", "Rh", "Rh"], "cell": [[8.060381, 0.0, 0.0], [0.0, 8.060381, 0.0], [0.0, 0.0, 20.782022]], "positions": [[3.3586, 7.581341, 16.048625], [4.701997, 1.863163, 16.630248], [3.3586, 4.046292, 17.308897], [4.701997, 6.29341, 17.966564], [3.3586, 0.483321, 18.555436], [4.701997, 2.701338, 19.191984], [3.3586, 4.923671, 19.841101], [4.701997, 7.199623, 20.450177], [0.671807, 1.361575, 0.317271], [2.015203, 3.579593, 0.95382], [0.671807, 5.829884, 1.542692], [2.015203, 0.016621, 2.200359], [0.671807, 2.199751, 2.879008], [2.015203, 4.541954, 3.460631], [0.671807, 6.699629, 4.013869], [2.015203, 2.669439, 5.104376], [2.015203, 5.423666, 15.495387], [3.3586, 1.393475, 14.40488], [2.015203, 3.551151, 13.851642], [3.3586, 5.893353, 13.270019], [2.015203, 8.076483, 12.59137], [3.3586, 2.26322, 11.933703], [2.015203, 4.513511, 11.344831], [3.3586, 6.731529, 10.708282], [2.015203, 0.893481, 10.059166], [3.3586, 3.169433, 9.45009], [2.015203, 5.391766, 8.800973], [3.3586, 7.609784, 8.164425], [2.015203, 1.799694, 7.575553], [3.3586, 4.046812, 6.917886], [2.015203, 6.229941, 6.239237], [3.3586, 0.511763, 5.657614], [6.045394, 7.581341, 16.048625], [7.388791, 1.863163, 16.630248], [6.045394, 4.046292, 17.308897], [7.388791, 6.29341, 17.966564], [6.045394, 0.483321, 18.555436], [7.388791, 2.701338, 19.191984], [6.045394, 4.923671, 19.841101], [7.388791, 7.199623, 20.450177], [3.3586, 1.361575, 0.317271], [4.701997, 3.579593, 0.95382], [3.3586, 5.829884, 1.542692], [4.701997, 0.016621, 2.200359], [3.3586, 2.199751, 2.879008], [4.701997, 4.541954, 3.460631], [3.3586, 6.699629, 4.013869], [4.701997, 2.669439, 5.104376], [4.701997, 5.423666, 15.495387], [6.045394, 1.393475, 14.40488], [4.701997, 3.551151, 13.851642], [6.045394, 5.893353, 13.270019], [4.701997, 8.076483, 12.59137], [6.045394, 2.26322, 11.933703], [4.701997, 4.513511, 11.344831], [6.045394, 6.731529, 10.708282], [4.701997, 0.893481, 10.059166], [6.045394, 3.169433, 9.45009], [4.701997, 5.391766, 8.800973], [6.045394, 7.609784, 8.164425], [4.701997, 1.799694, 7.575553], [6.045394, 4.046812, 6.917886], [4.701997, 6.229941, 6.239237], [6.045394, 0.511763, 5.657614], [0.671807, 7.581341, 16.048625], [2.015203, 1.863163, 16.630248], [0.671807, 4.046292, 17.308897], [2.015203, 6.29341, 17.966564], [0.671807, 0.483321, 18.555436], [2.015203, 2.701338, 19.191984], [0.671807, 4.923671, 19.841101], [2.015203, 7.199623, 20.450177], [6.045394, 1.361575, 0.317271], [7.388791, 3.579593, 0.95382], [6.045394, 5.829884, 1.542692], [7.388791, 0.016621, 2.200359], [6.045394, 2.199751, 2.879008], [7.388791, 4.541954, 3.460631], [6.045394, 6.699629, 4.013869], [7.388791, 2.669439, 5.104376], [7.388791, 5.423666, 15.495387], [0.671807, 1.393475, 14.40488], [7.388791, 3.551151, 13.851642], [0.671807, 5.893353, 13.270019], [7.388791, 8.076483, 12.59137], [0.671807, 2.26322, 11.933703], [7.388791, 4.513511, 11.344831], [0.671807, 6.731529, 10.708282], [7.388791, 0.893481, 10.059166], [0.671807, 3.169433, 9.45009], [7.388791, 5.391766, 8.800973], [0.671807, 7.609784, 8.164425], [7.388791, 1.799694, 7.575553], [0.671807, 4.046812, 6.917886], [7.388791, 6.229941, 6.239237], [0.671807, 0.511763, 5.657614]]}}, {"cell": "Σ9(221) tilt boundary with one Ru", "site": "in place of one Rh, 0.0 Å from site 6, with like sites only 2.68 Å apart, 12 neighbours at 2.64–2.70 Å and the next at 3.78", "energy_from_the_grain_eV": -0.062, "k_mesh": [4, 4, 2], "energy_eV": -615331.845264862, "stress_GPa": [[0.3619, -0.0, -0.0], [-0.0, -0.4221, 0.0177], [-0.0, 0.0177, -0.6798]], "total_site_moment_bohr_magnetons": 0.0, "start_made_by": "relaxation in the learned potential PET-OMat", "start_angstrom": {"symbols": ["Rh", "Rh", "Rh", "Rh", "Rh", "Rh", "Rh", "Rh", "Rh", "Rh", "Rh", "Rh", "Rh", "Rh", "Rh", "Rh", "Rh", "Rh", "Rh", "Rh", "Rh", "Rh", "Rh", "Rh", "Rh", "Rh", "Rh", "Rh", "Rh", "Rh", "Rh", "Rh", "Rh", "Rh", "Rh", "Rh", "Rh", "Rh", "Rh", "Rh", "Rh", "Rh", "Rh", "Rh", "Rh", "Rh", "Rh", "Rh", "Rh", "Rh", "Rh", "Rh", "Rh", "Rh", "Rh", "Rh", "Rh", "Rh", "Rh", "Rh", "Rh", "Rh", "Rh", "Rh", "Rh", "Rh", "Rh", "Rh", "Rh", "Rh", "Rh", "Ru", "Rh", "Rh", "Rh", "Rh", "Rh", "Rh", "Rh", "Rh", "Rh", "Rh", "Rh", "Rh", "Rh", "Rh", "Rh", "Rh", "Rh", "Rh", "Rh", "Rh", "Rh", "Rh", "Rh", "Rh"], "cell": [[8.060381, 0.0, 0.0], [0.0, 8.060381, 0.0], [0.0, 0.0, 20.782022]], "positions": [[3.357768, 7.590718, 16.064003], [4.706432, 1.882518, 16.624691], [3.358219, 4.058996, 17.316229], [4.706953, 6.304853, 17.972215], [3.352232, 0.48699, 18.572697], [4.706208, 2.706713, 19.195911], [3.352538, 4.946981, 19.849957], [4.679587, 7.211043, 20.457139], [0.680115, 1.363198, 0.316531], [2.016148, 3.588623, 0.958816], [0.681843, 5.847111, 1.539653], [2.016148, 0.022001, 2.191847], [0.672477, 2.215088, 2.874997], [2.016148, 4.550253, 3.468193], [0.673328, 6.707922, 4.015642], [2.016148, 2.662756, 5.10432], [2.016148, 5.432778, 15.495593], [3.357807, 1.389653, 14.409787], [2.016148, 3.550901, 13.858128], [3.35984, 5.887942, 13.269515], [2.016148, 8.072564, 12.595389], [3.359624, 2.260292, 11.939784], [2.016148, 4.509484, 11.347765], [3.359537, 6.727541, 10.710392], [2.016148, 0.890468, 10.064258], [3.359507, 3.165766, 9.454505], [2.016148, 5.387192, 8.802642], [3.359554, 7.605305, 8.168564], [2.016148, 1.796511, 7.580242], [3.359359, 4.04124, 6.920036], [2.016148, 6.225085, 6.23974], [3.359725, 0.508505, 5.66704], [6.046338, 7.592362, 16.061386], [7.386244, 1.882518, 16.624691], [6.046338, 4.059012, 17.317929], [7.385723, 6.304853, 17.972215], [6.046338, 0.491136, 18.562017], [7.386468, 2.706713, 19.195911], [6.046338, 4.936401, 19.848031], [7.41309, 7.211043, 20.457139], [3.35218, 1.363198, 0.316531], [4.705745, 3.601401, 0.960306], [3.350452, 5.847111, 1.539653], [4.70694, 0.028784, 2.20786], [3.359818, 2.215088, 2.874997], [4.704954, 4.549938, 3.478775], [3.358967, 6.707922, 4.015642], [4.702866, 2.661163, 5.106213], [4.701681, 5.435723, 15.499864], [6.046338, 1.3879, 14.405722], [4.702694, 3.550185, 13.863645], [6.046338, 5.886811, 13.271205], [4.702731, 8.072865, 12.595258], [6.046338, 2.261044, 11.938954], [4.70297, 4.509024, 11.349276], [6.046338, 6.727498, 10.711777], [4.703019, 0.890212, 10.064333], [6.046338, 3.165978, 9.454291], [4.70293, 5.387159, 8.803473], [6.046338, 7.604939, 8.16901], [4.702781, 1.796261, 7.58093], [6.046338, 4.041095, 6.920978], [4.702892, 6.223441, 6.239809], [6.046338, 0.507812, 5.668905], [0.674528, 7.590718, 16.064003], [2.016148, 1.874507, 16.636686], [0.674076, 4.058996, 17.316229], [2.016148, 6.307796, 17.986708], [0.680063, 0.48699, 18.572697], [2.016148, 2.719367, 19.196217], [0.679757, 4.946981, 19.849957], [2.016148, 7.217958, 20.460983], [6.046338, 1.372885, 0.321385], [7.386932, 3.601401, 0.960306], [6.046338, 5.847518, 1.547698], [7.385736, 0.028784, 2.20786], [6.046338, 2.214071, 2.876757], [7.387722, 4.549938, 3.478775], [6.046338, 6.70928, 4.017504], [7.389811, 2.661163, 5.106213], [7.390995, 5.435723, 15.499864], [0.674488, 1.389653, 14.409787], [7.389982, 3.550185, 13.863645], [0.672455, 5.887942, 13.269515], [7.389945, 8.072865, 12.595258], [0.672672, 2.260292, 11.939784], [7.389706, 4.509024, 11.349276], [0.672759, 6.727541, 10.710392], [7.389657, 0.890212, 10.064333], [0.672788, 3.165766, 9.454505], [7.389746, 5.387159, 8.803473], [0.672742, 7.605305, 8.168564], [7.389895, 1.796261, 7.58093], [0.672936, 4.04124, 6.920036], [7.389785, 6.223441, 6.239809], [0.67257, 0.508505, 5.66704]]}, "relaxed_by_dft_angstrom": {"symbols": ["Rh", "Rh", "Rh", "Rh", "Rh", "Rh", "Rh", "Rh", "Rh", "Rh", "Rh", "Rh", "Rh", "Rh", "Rh", "Rh", "Rh", "Rh", "Rh", "Rh", "Rh", "Rh", "Rh", "Rh", "Rh", "Rh", "Rh", "Rh", "Rh", "Rh", "Rh", "Rh", "Rh", "Rh", "Rh", "Rh", "Rh", "Rh", "Rh", "Rh", "Rh", "Rh", "Rh", "Rh", "Rh", "Rh", "Rh", "Rh", "Rh", "Rh", "Rh", "Rh", "Rh", "Rh", "Rh", "Rh", "Rh", "Rh", "Rh", "Rh", "Rh", "Rh", "Rh", "Rh", "Rh", "Rh", "Rh", "Rh", "Rh", "Rh", "Rh", "Ru", "Rh", "Rh", "Rh", "Rh", "Rh", "Rh", "Rh", "Rh", "Rh", "Rh", "Rh", "Rh", "Rh", "Rh", "Rh", "Rh", "Rh", "Rh", "Rh", "Rh", "Rh", "Rh", "Rh", "Rh"], "cell": [[8.060381, 0.0, 0.0], [0.0, 8.060381, 0.0], [0.0, 0.0, 20.782022]], "positions": [[3.357768, 7.590718, 16.064003], [4.706432, 1.882518, 16.624691], [3.358219, 4.058996, 17.316229], [4.706953, 6.304853, 17.972215], [3.352232, 0.48699, 18.572697], [4.706208, 2.706713, 19.195911], [3.352538, 4.946981, 19.849957], [4.679587, 7.211043, 20.457139], [0.680115, 1.363198, 0.316531], [2.016148, 3.588623, 0.958816], [0.681843, 5.847111, 1.539653], [2.016148, 0.022001, 2.191847], [0.672477, 2.215088, 2.874997], [2.016148, 4.550253, 3.468193], [0.673328, 6.707922, 4.015642], [2.016148, 2.662756, 5.10432], [2.016148, 5.432778, 15.495593], [3.357807, 1.389653, 14.409787], [2.016148, 3.550901, 13.858128], [3.35984, 5.887942, 13.269515], [2.016148, 8.072564, 12.595389], [3.359624, 2.260292, 11.939784], [2.016148, 4.509484, 11.347765], [3.359537, 6.727541, 10.710392], [2.016148, 0.890468, 10.064258], [3.359507, 3.165766, 9.454505], [2.016148, 5.387192, 8.802642], [3.359554, 7.605305, 8.168564], [2.016148, 1.796511, 7.580242], [3.359359, 4.04124, 6.920036], [2.016148, 6.225085, 6.23974], [3.359725, 0.508505, 5.66704], [6.046338, 7.592362, 16.061386], [7.386244, 1.882518, 16.624691], [6.046338, 4.059012, 17.317929], [7.385723, 6.304853, 17.972215], [6.046338, 0.491136, 18.562017], [7.386468, 2.706713, 19.195911], [6.046338, 4.936401, 19.848031], [7.41309, 7.211043, 20.457139], [3.35218, 1.363198, 0.316531], [4.705745, 3.601401, 0.960306], [3.350452, 5.847111, 1.539653], [4.70694, 0.028784, 2.20786], [3.359818, 2.215088, 2.874997], [4.704954, 4.549938, 3.478775], [3.358967, 6.707922, 4.015642], [4.702866, 2.661163, 5.106213], [4.701681, 5.435723, 15.499864], [6.046338, 1.3879, 14.405722], [4.702694, 3.550185, 13.863645], [6.046338, 5.886811, 13.271205], [4.702731, 8.072865, 12.595258], [6.046338, 2.261044, 11.938954], [4.70297, 4.509024, 11.349276], [6.046338, 6.727498, 10.711777], [4.703019, 0.890212, 10.064333], [6.046338, 3.165978, 9.454291], [4.70293, 5.387159, 8.803473], [6.046338, 7.604939, 8.16901], [4.702781, 1.796261, 7.58093], [6.046338, 4.041095, 6.920978], [4.702892, 6.223441, 6.239809], [6.046338, 0.507812, 5.668905], [0.674528, 7.590718, 16.064003], [2.016148, 1.874507, 16.636686], [0.674076, 4.058996, 17.316229], [2.016148, 6.307796, 17.986708], [0.680063, 0.48699, 18.572697], [2.016148, 2.719367, 19.196217], [0.679757, 4.946981, 19.849957], [2.016148, 7.217958, 20.460983], [6.046338, 1.372885, 0.321385], [7.386932, 3.601401, 0.960306], [6.046338, 5.847518, 1.547698], [7.385736, 0.028784, 2.20786], [6.046338, 2.214071, 2.876757], [7.387722, 4.549938, 3.478775], [6.046338, 6.70928, 4.017504], [7.389811, 2.661163, 5.106213], [7.390995, 5.435723, 15.499864], [0.674488, 1.389653, 14.409787], [7.389982, 3.550185, 13.863645], [0.672455, 5.887942, 13.269515], [7.389945, 8.072865, 12.595258], [0.672672, 2.260292, 11.939784], [7.389706, 4.509024, 11.349276], [0.672759, 6.727541, 10.710392], [7.389657, 0.890212, 10.064333], [0.672788, 3.165766, 9.454505], [7.389746, 5.387159, 8.803473], [0.672742, 7.605305, 8.168564], [7.389895, 1.796261, 7.58093], [0.672936, 4.04124, 6.920036], [7.389785, 6.223441, 6.239809], [0.67257, 0.508505, 5.66704]]}}, {"cell": "Σ9(221) tilt boundary with one Ru", "site": "in place of one Rh, 0.0 Å from site 1, with like sites only 2.69 Å apart, 10 neighbours at 2.46–2.68 Å and the next at 3.67", "energy_from_the_grain_eV": -0.027, "k_mesh": [4, 4, 2], "energy_eV": -615331.8094840767, "stress_GPa": [[0.2964, -0.0, -0.0], [-0.0, -0.4426, 0.0601], [-0.0, 0.0601, -0.4423]], "total_site_moment_bohr_magnetons": 0.0, "start_made_by": "relaxation in the learned potential PET-OMat", "start_angstrom": {"symbols": ["Rh", "Rh", "Rh", "Rh", "Rh", "Rh", "Rh", "Rh", "Rh", "Rh", "Rh", "Rh", "Rh", "Rh", "Rh", "Rh", "Ru", "Rh", "Rh", "Rh", "Rh", "Rh", "Rh", "Rh", "Rh", "Rh", "Rh", "Rh", "Rh", "Rh", "Rh", "Rh", "Rh", "Rh", "Rh", "Rh", "Rh", "Rh", "Rh", "Rh", "Rh", "Rh", "Rh", "Rh", "Rh", "Rh", "Rh", "Rh", "Rh", "Rh", "Rh", "Rh", "Rh", "Rh", "Rh", "Rh", "Rh", "Rh", "Rh", "Rh", "Rh", "Rh", "Rh", "Rh", "Rh", "Rh", "Rh", "Rh", "Rh", "Rh", "Rh", "Rh", "Rh", "Rh", "Rh", "Rh", "Rh", "Rh", "Rh", "Rh", "Rh", "Rh", "Rh", "Rh", "Rh", "Rh", "Rh", "Rh", "Rh", "Rh", "Rh", "Rh", "Rh", "Rh", "Rh", "Rh"], "cell": [[8.060381, 0.0, 0.0], [0.0, 8.060381, 0.0], [0.0, 0.0, 20.782022]], "positions": [[3.349142, 7.552281, 16.017965], [4.708966, 1.86223, 16.639837], [3.347422, 4.043012, 17.29813], [4.706251, 6.290587, 17.96746], [3.359435, 0.477327, 18.552733], [4.705629, 2.693213, 19.201315], [3.357892, 4.923094, 19.841475], [4.701528, 7.198063, 20.451283], [0.673897, 1.361041, 0.321187], [2.016148, 3.580779, 0.9536], [0.672931, 5.830454, 1.545915], [2.016148, 0.018719, 2.205784], [0.672975, 2.201937, 2.882032], [2.016148, 4.545638, 3.463806], [0.672957, 6.703781, 4.018907], [2.016148, 2.673386, 5.108478], [2.016148, 5.421235, 15.501099], [3.360352, 1.405787, 14.414411], [2.016148, 3.570962, 13.892457], [3.360364, 5.92263, 13.305134], [2.016148, 8.095378, 12.592448], [3.358768, 2.274534, 11.937933], [2.016148, 4.526471, 11.358782], [3.357286, 6.742252, 10.715903], [2.016148, 0.904559, 10.065338], [3.359029, 3.181418, 9.458817], [2.016148, 5.401172, 8.809283], [3.359456, 7.618587, 8.169486], [2.016148, 1.809837, 7.582376], [3.359602, 4.054182, 6.923005], [2.016148, 6.236942, 6.247187], [3.359436, 0.516381, 5.666324], [6.046338, 7.571383, 16.035558], [7.38371, 1.86223, 16.639837], [6.046338, 4.045688, 17.318652], [7.386425, 6.290587, 17.96746], [6.046338, 0.477665, 18.553683], [7.387047, 2.693213, 19.201315], [6.046338, 4.922428, 19.843782], [7.391149, 7.198063, 20.451283], [3.358398, 1.361041, 0.321187], [4.702661, 3.581378, 0.956509], [3.359365, 5.830454, 1.545915], [4.703372, 0.018494, 2.202136], [3.359321, 2.201937, 2.882032], [4.70311, 4.546465, 3.466082], [3.359338, 6.703781, 4.018907], [4.702564, 2.673083, 5.108918], [4.690135, 5.403815, 15.507674], [6.046338, 1.407097, 14.412222], [4.703481, 3.559902, 13.8476], [6.046338, 5.91061, 13.291465], [4.703014, 8.08959, 12.596623], [6.046338, 2.273192, 11.93749], [4.701472, 4.527238, 11.354951], [6.046338, 6.741001, 10.716523], [4.70273, 0.90223, 10.064444], [6.046338, 3.1799, 9.456536], [4.702857, 5.401111, 8.808521], [6.046338, 7.620201, 8.173799], [4.702809, 1.810216, 7.582591], [6.046338, 4.054454, 6.922256], [4.703473, 6.237241, 6.245382], [6.046338, 0.516752, 5.666332], [0.683153, 7.552281, 16.017965], [2.016148, 1.84844, 16.638149], [0.684873, 4.043012, 17.29813], [2.016148, 6.286729, 17.947989], [0.67286, 0.477327, 18.552733], [2.016148, 2.696538, 19.19235], [0.674403, 4.923094, 19.841475], [2.016148, 7.201004, 20.456992], [6.046338, 1.359707, 0.324238], [7.390015, 3.581378, 0.956509], [6.046338, 5.830565, 1.546925], [7.389305, 0.018494, 2.202136], [6.046338, 2.202232, 2.883491], [7.389566, 4.546465, 3.466082], [6.046338, 6.70527, 4.01869], [7.390112, 2.673083, 5.108918], [7.402542, 5.403815, 15.507674], [0.671944, 1.405787, 14.414411], [7.389195, 3.559902, 13.8476], [0.671931, 5.92263, 13.305134], [7.389662, 8.08959, 12.596623], [0.673527, 2.274534, 11.937933], [7.391204, 4.527238, 11.354951], [0.675009, 6.742252, 10.715903], [7.389946, 0.90223, 10.064444], [0.673266, 3.181418, 9.458817], [7.389819, 5.401111, 8.808521], [0.672839, 7.618587, 8.169486], [7.389867, 1.810216, 7.582591], [0.672693, 4.054182, 6.923005], [7.389203, 6.237241, 6.245382], [0.672859, 0.516381, 5.666324]]}, "relaxed_by_dft_angstrom": {"symbols": ["Rh", "Rh", "Rh", "Rh", "Rh", "Rh", "Rh", "Rh", "Rh", "Rh", "Rh", "Rh", "Rh", "Rh", "Rh", "Rh", "Ru", "Rh", "Rh", "Rh", "Rh", "Rh", "Rh", "Rh", "Rh", "Rh", "Rh", "Rh", "Rh", "Rh", "Rh", "Rh", "Rh", "Rh", "Rh", "Rh", "Rh", "Rh", "Rh", "Rh", "Rh", "Rh", "Rh", "Rh", "Rh", "Rh", "Rh", "Rh", "Rh", "Rh", "Rh", "Rh", "Rh", "Rh", "Rh", "Rh", "Rh", "Rh", "Rh", "Rh", "Rh", "Rh", "Rh", "Rh", "Rh", "Rh", "Rh", "Rh", "Rh", "Rh", "Rh", "Rh", "Rh", "Rh", "Rh", "Rh", "Rh", "Rh", "Rh", "Rh", "Rh", "Rh", "Rh", "Rh", "Rh", "Rh", "Rh", "Rh", "Rh", "Rh", "Rh", "Rh", "Rh", "Rh", "Rh", "Rh"], "cell": [[8.060381, 0.0, 0.0], [0.0, 8.060381, 0.0], [0.0, 0.0, 20.782022]], "positions": [[3.351263, 7.558299, 16.026912], [4.710614, 1.864, 16.63489], [3.347541, 4.040657, 17.292568], [4.706227, 6.287673, 17.967892], [3.359587, 0.478893, 18.552313], [4.70395, 2.693578, 19.196725], [3.3572, 4.922016, 19.839193], [4.701232, 7.19752, 20.451493], [0.673283, 1.359583, 0.320585], [2.016148, 3.578246, 0.953926], [0.673196, 5.82926, 1.544235], [2.016148, 0.016394, 2.206265], [0.673108, 2.198609, 2.885332], [2.016148, 4.543093, 3.458432], [0.672872, 6.699426, 4.020096], [2.016148, 2.679287, 5.110446], [2.016148, 5.438772, 15.49923], [3.359779, 1.402929, 14.412973], [2.016148, 3.570401, 13.901922], [3.362177, 5.915317, 13.302107], [2.016148, 8.089938, 12.59468], [3.357205, 2.275509, 11.938598], [2.016148, 4.523919, 11.362917], [3.35755, 6.740095, 10.717638], [2.016148, 0.904141, 10.067383], [3.358934, 3.181384, 9.458604], [2.016148, 5.403029, 8.810561], [3.359102, 7.621119, 8.170925], [2.016148, 1.810727, 7.582088], [3.359586, 4.058362, 6.924216], [2.016148, 6.241888, 6.249689], [3.359453, 0.520357, 5.661801], [6.046338, 7.576987, 16.047058], [7.382063, 1.864, 16.63489], [6.046338, 4.04521, 17.316065], [7.386449, 6.287673, 17.967892], [6.046338, 0.477675, 18.554453], [7.388726, 2.693578, 19.196725], [6.046338, 4.920665, 19.842411], [7.391445, 7.19752, 20.451493], [3.359012, 1.359583, 0.320585], [4.702784, 3.578736, 0.955435], [3.3591, 5.82926, 1.544235], [4.703459, 0.016978, 2.204206], [3.359188, 2.198609, 2.885332], [4.702845, 4.544295, 3.461278], [3.359423, 6.699426, 4.020096], [4.702614, 2.678869, 5.110275], [4.692523, 5.412538, 15.505292], [6.046338, 1.400732, 14.409509], [4.703759, 3.555182, 13.853584], [6.046338, 5.907043, 13.285151], [4.702131, 8.086546, 12.597105], [6.046338, 2.274998, 11.939693], [4.70074, 4.523303, 11.354897], [6.046338, 6.739063, 10.71741], [4.703534, 0.902797, 10.066249], [6.046338, 3.179234, 9.455939], [4.703195, 5.402397, 8.808761], [6.046338, 7.622674, 8.174225], [4.702757, 1.81097, 7.581565], [6.046338, 4.059315, 6.922795], [4.703377, 6.24188, 6.247479], [6.046338, 0.520434, 5.661497], [0.681032, 7.558299, 16.026912], [2.016148, 1.849417, 16.635192], [0.684754, 4.040657, 17.292568], [2.016148, 6.285544, 17.948465], [0.672708, 0.478893, 18.552313], [2.016148, 2.698886, 19.191145], [0.675096, 4.922016, 19.839193], [2.016148, 7.200506, 20.455039], [6.046338, 1.357237, 0.323287], [7.389893, 3.578736, 0.955435], [6.046338, 5.829016, 1.545266], [7.389217, 0.016978, 2.204206], [6.046338, 2.199786, 2.88687], [7.389831, 4.544295, 3.461278], [6.046338, 6.700632, 4.019669], [7.390062, 2.678869, 5.110275], [7.400154, 5.412538, 15.505292], [0.672516, 1.402929, 14.412973], [7.388917, 3.555182, 13.853584], [0.670119, 5.915317, 13.302107], [7.390545, 8.086546, 12.597105], [0.67509, 2.275509, 11.938598], [7.391937, 4.523303, 11.354897], [0.674745, 6.740095, 10.717638], [7.389143, 0.902797, 10.066249], [0.673362, 3.181384, 9.458604], [7.389481, 5.402397, 8.808761], [0.673194, 7.621119, 8.170925], [7.389919, 1.81097, 7.581565], [0.672709, 4.058362, 6.924216], [7.3893, 6.24188, 6.247479], [0.672842, 0.520357, 5.661801]]}}, {"cell": "Σ9(221) tilt boundary with one Ru", "site": "in place of one Rh, 0.0 Å from site 5, with like sites only 2.69 Å apart, 12 neighbours at 2.62–2.70 Å and the next at 3.75", "energy_from_the_grain_eV": 0.014, "k_mesh": [4, 4, 2], "energy_eV": -615331.768913401, "stress_GPa": [[0.3316, -0.0, -0.0], [-0.0, -0.4619, -0.0016], [-0.0, -0.0016, -0.6578]], "total_site_moment_bohr_magnetons": 0.0, "start_made_by": "relaxation in the learned potential PET-OMat", "start_angstrom": {"symbols": ["Rh", "Rh", "Rh", "Rh", "Rh", "Rh", "Rh", "Rh", "Rh", "Rh", "Rh", "Rh", "Rh", "Rh", "Rh", "Rh", "Rh", "Rh", "Rh", "Rh", "Rh", "Rh", "Rh", "Rh", "Rh", "Rh", "Rh", "Rh", "Rh", "Rh", "Rh", "Rh", "Rh", "Rh", "Rh", "Rh", "Rh", "Rh", "Rh", "Rh", "Rh", "Rh", "Rh", "Rh", "Rh", "Rh", "Rh", "Rh", "Rh", "Rh", "Rh", "Rh", "Rh", "Rh", "Rh", "Rh", "Rh", "Rh", "Rh", "Rh", "Rh", "Rh", "Rh", "Rh", "Rh", "Rh", "Rh", "Ru", "Rh", "Rh", "Rh", "Rh", "Rh", "Rh", "Rh", "Rh", "Rh", "Rh", "Rh", "Rh", "Rh", "Rh", "Rh", "Rh", "Rh", "Rh", "Rh", "Rh", "Rh", "Rh", "Rh", "Rh", "Rh", "Rh", "Rh", "Rh"], "cell": [[8.060381, 0.0, 0.0], [0.0, 8.060381, 0.0], [0.0, 0.0, 20.782022]], "positions": [[3.36558, 7.584188, 16.066572], [4.70553, 1.865441, 16.633476], [3.352509, 4.068455, 17.3237], [4.677732, 6.300795, 17.973561], [3.351669, 0.481069, 18.557912], [4.705679, 2.718302, 19.197122], [3.349088, 4.940003, 19.834674], [4.706726, 7.206284, 20.457784], [0.673324, 1.370058, 0.319692], [2.016147, 3.588503, 0.954485], [0.673702, 5.8361, 1.546365], [2.016147, 0.026939, 2.210911], [0.67308, 2.207591, 2.880805], [2.016147, 4.547982, 3.465134], [0.672987, 6.706947, 4.017223], [2.016147, 2.66881, 5.107232], [2.016147, 5.438457, 15.494619], [3.356953, 1.393209, 14.409753], [2.016147, 3.552565, 13.863077], [3.359944, 5.889108, 13.271177], [2.016147, 8.074941, 12.596265], [3.35981, 2.263443, 11.939833], [2.016147, 4.512195, 11.349147], [3.359353, 6.731026, 10.712412], [2.016147, 0.893626, 10.064891], [3.359504, 3.169064, 9.455061], [2.016147, 5.391465, 8.804717], [3.359556, 7.609616, 8.169569], [2.016147, 1.799935, 7.580567], [3.359572, 4.046348, 6.921724], [2.016147, 6.229732, 6.242917], [3.35943, 0.512026, 5.665657], [6.046338, 7.585686, 16.065481], [7.387146, 1.865441, 16.633476], [6.046338, 4.055946, 17.31607], [7.414943, 6.300795, 17.973561], [6.046338, 0.491628, 18.562948], [7.386997, 2.718302, 19.197122], [6.046338, 4.937246, 19.84703], [7.38595, 7.206284, 20.457784], [3.35897, 1.370058, 0.319692], [4.705262, 3.583956, 0.962966], [3.358593, 5.8361, 1.546365], [4.701657, 0.024071, 2.203356], [3.359215, 2.207591, 2.880805], [4.702493, 4.549297, 3.468642], [3.359308, 6.706947, 4.017223], [4.702241, 2.668357, 5.108037], [4.705037, 5.430486, 15.500164], [6.046338, 1.390352, 14.408787], [4.70359, 3.550647, 13.861082], [6.046338, 5.890138, 13.27096], [4.702526, 8.075233, 12.596918], [6.046338, 2.263022, 11.939822], [4.702982, 4.512068, 11.349148], [6.046338, 6.731037, 10.711906], [4.702825, 0.893582, 10.065182], [6.046338, 3.169006, 9.454777], [4.70299, 5.391342, 8.804708], [6.046338, 7.609927, 8.1694], [4.702955, 1.799723, 7.580777], [6.046338, 4.046246, 6.921601], [4.702881, 6.229815, 6.242864], [6.046338, 0.512952, 5.664365], [0.666715, 7.584188, 16.066572], [2.016147, 1.878772, 16.628503], [0.679786, 4.068455, 17.3237], [2.016147, 6.31296, 17.958425], [0.680626, 0.481069, 18.557912], [2.016147, 2.704582, 19.195355], [0.683206, 4.940003, 19.834674], [2.016147, 7.203446, 20.443769], [6.046338, 1.370055, 0.31838], [7.387414, 3.583956, 0.962966], [6.046338, 5.835544, 1.548366], [7.391019, 0.024071, 2.203356], [6.046338, 2.206764, 2.885314], [7.390183, 4.549297, 3.468642], [6.046338, 6.707285, 4.018068], [7.390435, 2.668357, 5.108037], [7.387639, 5.430486, 15.500164], [0.675342, 1.393209, 14.409753], [7.389086, 3.550647, 13.861082], [0.672351, 5.889108, 13.271177], [7.39015, 8.075233, 12.596918], [0.672485, 2.263443, 11.939833], [7.389694, 4.512068, 11.349148], [0.672942, 6.731026, 10.712412], [7.38985, 0.893582, 10.065182], [0.67279, 3.169064, 9.455061], [7.389686, 5.391342, 8.804708], [0.672739, 7.609616, 8.169569], [7.389721, 1.799723, 7.580777], [0.672723, 4.046348, 6.921724], [7.389795, 6.229815, 6.242864], [0.672865, 0.512026, 5.665657]]}, "relaxed_by_dft_angstrom": {"symbols": ["Rh", "Rh", "Rh", "Rh", "Rh", "Rh", "Rh", "Rh", "Rh", "Rh", "Rh", "Rh", "Rh", "Rh", "Rh", "Rh", "Rh", "Rh", "Rh", "Rh", "Rh", "Rh", "Rh", "Rh", "Rh", "Rh", "Rh", "Rh", "Rh", "Rh", "Rh", "Rh", "Rh", "Rh", "Rh", "Rh", "Rh", "Rh", "Rh", "Rh", "Rh", "Rh", "Rh", "Rh", "Rh", "Rh", "Rh", "Rh", "Rh", "Rh", "Rh", "Rh", "Rh", "Rh", "Rh", "Rh", "Rh", "Rh", "Rh", "Rh", "Rh", "Rh", "Rh", "Rh", "Rh", "Rh", "Rh", "Ru", "Rh", "Rh", "Rh", "Rh", "Rh", "Rh", "Rh", "Rh", "Rh", "Rh", "Rh", "Rh", "Rh", "Rh", "Rh", "Rh", "Rh", "Rh", "Rh", "Rh", "Rh", "Rh", "Rh", "Rh", "Rh", "Rh", "Rh", "Rh"], "cell": [[8.060381, 0.0, 0.0], [0.0, 8.060381, 0.0], [0.0, 0.0, 20.782022]], "positions": [[3.363067, 7.580458, 16.061484], [4.706572, 1.863339, 16.635009], [3.352432, 4.060701, 17.320919], [4.681926, 6.299969, 17.971219], [3.353451, 0.479829, 18.558191], [4.706016, 2.715073, 19.197883], [3.350883, 4.939046, 19.831846], [4.70638, 7.205294, 20.458155], [0.673447, 1.368443, 0.320882], [2.016147, 3.589318, 0.953866], [0.674383, 5.834999, 1.545851], [2.016147, 0.025969, 2.212769], [0.672852, 2.207572, 2.881222], [2.016147, 4.546135, 3.463951], [0.673003, 6.704225, 4.018016], [2.016147, 2.671021, 5.107895], [2.016147, 5.434884, 15.496061], [3.357144, 1.397365, 14.411138], [2.016147, 3.557948, 13.855765], [3.360093, 5.893492, 13.275359], [2.016147, 8.077671, 12.59721], [3.359506, 2.26518, 11.940521], [2.016147, 4.514138, 11.348686], [3.359357, 6.732611, 10.714929], [2.016147, 0.894872, 10.065329], [3.359585, 3.170375, 9.454714], [2.016147, 5.393688, 8.805433], [3.359432, 7.611137, 8.170278], [2.016147, 1.800991, 7.5806], [3.359287, 4.049334, 6.921957], [2.016147, 6.232028, 6.242991], [3.359382, 0.513994, 5.664115], [6.046338, 7.583365, 16.06066], [7.386104, 1.863339, 16.635009], [6.046338, 4.052282, 17.317712], [7.41075, 6.299969, 17.971219], [6.046338, 0.48718, 18.563611], [7.386659, 2.715073, 19.197883], [6.046338, 4.93797, 19.845436], [7.386296, 7.205294, 20.458155], [3.358848, 1.368443, 0.320882], [4.704896, 3.583551, 0.962334], [3.357912, 5.834999, 1.545851], [4.701473, 0.023196, 2.205576], [3.359443, 2.207572, 2.881222], [4.701784, 4.547509, 3.465859], [3.359291, 6.704225, 4.018016], [4.702582, 2.671596, 5.109218], [4.704684, 5.426579, 15.499274], [6.046338, 1.394996, 14.408694], [4.704165, 3.550772, 13.857275], [6.046338, 5.893378, 13.273971], [4.702498, 8.076751, 12.598825], [6.046338, 2.264106, 11.937348], [4.702975, 4.513792, 11.349572], [6.046338, 6.732032, 10.714117], [4.703013, 0.894165, 10.065094], [6.046338, 3.170072, 9.45418], [4.703221, 5.393048, 8.805535], [6.046338, 7.611621, 8.169148], [4.702679, 1.800763, 7.580765], [6.046338, 4.048877, 6.922266], [4.70317, 6.231804, 6.24336], [6.046338, 0.514627, 5.662243], [0.669228, 7.580458, 16.061484], [2.016147, 1.872701, 16.632161], [0.679862, 4.060701, 17.320919], [2.016147, 6.314094, 17.95959], [0.678843, 0.479829, 18.558191], [2.016147, 2.701935, 19.195984], [0.681412, 4.939046, 19.831846], [2.016147, 7.201008, 20.442017], [6.046338, 1.368843, 0.320955], [7.38778, 3.583551, 0.962334], [6.046338, 5.83453, 1.54839], [7.391203, 0.023196, 2.205576], [6.046338, 2.205143, 2.887999], [7.390892, 4.547509, 3.465859], [6.046338, 6.703694, 4.019338], [7.390094, 2.671596, 5.109218], [7.387992, 5.426579, 15.499274], [0.675151, 1.397365, 14.411138], [7.388511, 3.550772, 13.857275], [0.672202, 5.893492, 13.275359], [7.390178, 8.076751, 12.598825], [0.672789, 2.26518, 11.940521], [7.3897, 4.513792, 11.349572], [0.672938, 6.732611, 10.714929], [7.389663, 0.894165, 10.065094], [0.67271, 3.170375, 9.454714], [7.389455, 5.393048, 8.805535], [0.672863, 7.611137, 8.170278], [7.389997, 1.800763, 7.580765], [0.673008, 4.049334, 6.921957], [7.389506, 6.231804, 6.24336], [0.672912, 0.513994, 5.664115]]}}, {"cell": "clean Σ5(100) twist boundary", "k_mesh": [4, 4, 2], "energy_eV": -641516.1895458375, "stress_GPa": [[0.8023, 0.0, -0.0], [0.0, 0.8023, -0.0], [-0.0, -0.0, -0.1472]], "total_site_moment_bohr_magnetons": 0.0, "start_made_by": "relaxation in the learned potential PET-OMat", "start_angstrom": {"symbols": ["Rh", "Rh", "Rh", "Rh", "Rh", "Rh", "Rh", "Rh", "Rh", "Rh", "Rh", "Rh", "Rh", "Rh", "Rh", "Rh", "Rh", "Rh", "Rh", "Rh", "Rh", "Rh", "Rh", "Rh", "Rh", "Rh", "Rh", "Rh", "Rh", "Rh", "Rh", "Rh", "Rh", "Rh", "Rh", "Rh", "Rh", "Rh", "Rh", "Rh", "Rh", "Rh", "Rh", "Rh", "Rh", "Rh", "Rh", "Rh", "Rh", "Rh", "Rh", "Rh", "Rh", "Rh", "Rh", "Rh", "Rh", "Rh", "Rh", "Rh", "Rh", "Rh", "Rh", "Rh", "Rh", "Rh", "Rh", "Rh", "Rh", "Rh", "Rh", "Rh", "Rh", "Rh", "Rh", "Rh", "Rh", "Rh", "Rh", "Rh", "Rh", "Rh", "Rh", "Rh", "Rh", "Rh", "Rh", "Rh", "Rh", "Rh", "Rh", "Rh", "Rh", "Rh", "Rh", "Rh", "Rh", "Rh", "Rh", "Rh"], "cell": [[8.060381, -2.686794, 0.0], [2.686794, 8.060381, 0.0], [0.0, 0.0, 19.503282]], "positions": [[8.083359, 2.701958, 15.791338], [2.668111, 2.695696, 15.791338], [2.692072, 5.36479, 15.791338], [8.062528, -2.67476, 15.519738], [8.059397, 0.032864, 15.791338], [9.422802, 4.045449, 17.599945], [4.035563, 4.025347, 17.599945], [6.715907, 1.372307, 17.599945], [1.328668, 1.352205, 17.599945], [1.345544, 4.042224, 17.627482], [0.002148, 0.012033, 0.010569], [8.048191, 0.004111, 0.010569], [8.054606, 2.713164, 0.010569], [2.696864, 2.68449, 0.010569], [2.703279, 5.393543, 0.010569], [1.328668, 1.352205, 1.924476], [1.345544, 4.042224, 1.896938], [9.422802, 4.045449, 1.924476], [4.035563, 4.025347, 1.924476], [6.715907, 1.372307, 1.924476], [2.668111, 2.695696, 3.733082], [2.692072, 5.36479, 3.733082], [5.375735, 2.698827, 4.004682], [8.059397, 0.032864, 3.733082], [8.083359, 2.701958, 3.733082], [2.972624, 6.206444, 13.484723], [7.778846, -0.80879, 13.484723], [7.241705, 2.98251, 13.484723], [9.405925, 1.35543, 13.756323], [3.509765, 2.415144, 13.484723], [7.537876, 1.098317, 11.676117], [1.602657, 2.174174, 11.676117], [9.148812, 3.22348, 11.676117], [3.213594, 4.299337, 11.676117], [5.375735, 2.698827, 11.64858], [9.405925, 1.35543, 9.76221], [3.480039, 2.423431, 9.76221], [2.964337, 6.176718, 9.76221], [7.787133, -0.779064, 9.76221], [7.271431, 2.974223, 9.76221], [3.213594, 4.299337, 7.848304], [8.062528, -2.67476, 7.875841], [7.537876, 1.098317, 7.848304], [1.602657, 2.174174, 7.848304], [9.148812, 3.22348, 7.848304], [7.778846, -0.80879, 6.039697], [7.241705, 2.98251, 6.039697], [9.405925, 1.35543, 5.768097], [3.509765, 2.415144, 6.039697], [2.972624, 6.206444, 6.039697], [2.709772, 0.015165, 15.791338], [8.041698, 5.382489, 15.791338], [5.378866, -0.008797, 15.791338], [5.375735, 2.698827, 15.519738], [5.372603, 5.406451, 15.791338], [4.049214, 1.358655, 17.599945], [6.722357, -1.34824, 17.599945], [4.029113, 6.745894, 17.599945], [6.702255, 4.038999, 17.599945], [4.032338, -1.331364, 17.627482], [5.375735, 2.698827, 0.010569], [5.361397, 5.377698, 0.010569], [2.681018, 0.026371, 0.010569], [8.070451, 5.371283, 0.010569], [5.390072, 0.019956, 0.010569], [6.702255, 4.038999, 1.924476], [4.032338, -1.331364, 1.896938], [4.049214, 1.358655, 1.924476], [6.722357, -1.34824, 1.924476], [4.029113, 6.745894, 1.924476], [8.041698, 5.382489, 3.733082], [5.378866, -0.008797, 3.733082], [8.062528, -2.67476, 4.004682], [5.372603, 5.406451, 3.733082], [2.709772, 0.015165, 3.733082], [5.659418, 0.832857, 13.484723], [5.092052, 4.564797, 13.484723], [1.868117, 0.295716, 13.484723], [4.032338, -1.331364, 13.756323], [8.883352, 5.101938, 13.484723], [4.851082, 6.471904, 11.676117], [6.976245, 4.860968, 11.676117], [3.775225, 0.536686, 11.676117], [5.900388, -1.07425, 11.676117], [8.062528, -2.67476, 11.64858], [4.032338, -1.331364, 9.76221], [8.853626, 5.110225, 9.76221], [5.65113, 0.803131, 9.76221], [5.100339, 4.594523, 9.76221], [1.897844, 0.287429, 9.76221], [5.900388, -1.07425, 7.848304], [5.375735, 2.698827, 7.875841], [4.851082, 6.471904, 7.848304], [6.976245, 4.860968, 7.848304], [3.775225, 0.536686, 7.848304], [5.092052, 4.564797, 6.039697], [1.868117, 0.295716, 6.039697], [4.032338, -1.331364, 5.768097], [8.883352, 5.101938, 6.039697], [5.659418, 0.832857, 6.039697]]}, "relaxed_by_dft_angstrom": {"symbols": ["Rh", "Rh", "Rh", "Rh", "Rh", "Rh", "Rh", "Rh", "Rh", "Rh", "Rh", "Rh", "Rh", "Rh", "Rh", "Rh", "Rh", "Rh", "Rh", "Rh", "Rh", "Rh", "Rh", "Rh", "Rh", "Rh", "Rh", "Rh", "Rh", "Rh", "Rh", "Rh", "Rh", "Rh", "Rh", "Rh", "Rh", "Rh", "Rh", "Rh", "Rh", "Rh", "Rh", "Rh", "Rh", "Rh", "Rh", "Rh", "Rh", "Rh", "Rh", "Rh", "Rh", "Rh", "Rh", "Rh", "Rh", "Rh", "Rh", "Rh", "Rh", "Rh", "Rh", "Rh", "Rh", "Rh", "Rh", "Rh", "Rh", "Rh", "Rh", "Rh", "Rh", "Rh", "Rh", "Rh", "Rh", "Rh", "Rh", "Rh", "Rh", "Rh", "Rh", "Rh", "Rh", "Rh", "Rh", "Rh", "Rh", "Rh", "Rh", "Rh", "Rh", "Rh", "Rh", "Rh", "Rh", "Rh", "Rh", "Rh"], "cell": [[8.060381, -2.686794, 0.0], [2.686794, 8.060381, 0.0], [0.0, 0.0, 19.503282]], "positions": [[8.09272, 2.694908, 15.78222], [2.65875, 2.702746, 15.78222], [2.685023, 5.35543, 15.78222], [8.062528, -2.674761, 15.528626], [8.066447, 0.042224, 15.78222], [9.417969, 4.045945, 17.601695], [4.03606, 4.030181, 17.601695], [6.71541, 1.367473, 17.601695], [1.333501, 1.351709, 17.601695], [1.345544, 4.042224, 17.639641], [0.002147, 0.012033, 0.010569], [8.04953, 7.3e-05, 0.010569], [8.050569, 2.711825, 0.010569], [2.700901, 2.685829, 0.010569], [2.701939, 5.397581, 0.010569], [1.333501, 1.351709, 1.922726], [1.345544, 4.042224, 1.884779], [9.417969, 4.045945, 1.922726], [4.03606, 4.030181, 1.922726], [6.71541, 1.367473, 1.922726], [2.65875, 2.702746, 3.7422], [2.685023, 5.35543, 3.7422], [5.375735, 2.698827, 3.995795], [8.066447, 0.042224, 3.7422], [8.09272, 2.694908, 3.7422], [2.9726, 6.218163, 13.493841], [7.778869, -0.820509, 13.493841], [7.229986, 2.982486, 13.493841], [9.405925, 1.35543, 13.747436], [3.521483, 2.415168, 13.493841], [7.535373, 1.094152, 11.674367], [1.606822, 2.171672, 11.674367], [9.144648, 3.225982, 11.674367], [3.216097, 4.303502, 11.674367], [5.375735, 2.698827, 11.63642], [9.405925, 1.35543, 9.76221], [3.477612, 2.426925, 9.76221], [2.960843, 6.174292, 9.76221], [7.790626, -0.776638, 9.76221], [7.273857, 2.970729, 9.76221], [3.216097, 4.303502, 7.850054], [8.062528, -2.674761, 7.888], [7.535373, 1.094152, 7.850054], [1.606822, 2.171672, 7.850054], [9.144648, 3.225982, 7.850054], [7.778869, -0.820509, 6.030579], [7.229986, 2.982486, 6.030579], [9.405925, 1.35543, 5.776985], [3.521483, 2.415168, 6.030579], [2.9726, 6.218163, 6.030579], [2.719132, 0.008115, 15.78222], [8.032337, 5.389539, 15.78222], [5.371816, -0.018158, 15.78222], [5.375735, 2.698827, 15.528626], [5.379654, 5.415812, 15.78222], [4.044381, 1.359152, 17.601695], [6.722853, -1.343407, 17.601695], [4.028616, 6.741061, 17.601695], [6.707088, 4.038502, 17.601695], [4.032338, -1.331364, 17.639641], [5.375735, 2.698827, 0.010569], [5.362737, 5.373661, 0.010569], [2.676981, 0.025032, 0.010569], [8.074489, 5.372622, 0.010569], [5.388733, 0.023993, 0.010569], [6.707088, 4.038502, 1.922726], [4.032338, -1.331364, 1.884779], [4.044381, 1.359152, 1.922726], [6.722853, -1.343407, 1.922726], [4.028616, 6.741061, 1.922726], [8.032337, 5.389539, 3.7422], [5.371816, -0.018158, 3.7422], [8.062528, -2.674761, 3.995795], [5.379654, 5.415812, 3.7422], [2.719132, 0.008115, 3.7422], [5.659394, 0.844576, 13.493841], [5.092076, 4.553078, 13.493841], [1.856399, 0.295693, 13.493841], [4.032338, -1.331364, 13.747436], [8.895071, 5.101961, 13.493841], [4.84858, 6.46774, 11.674367], [6.98041, 4.858465, 11.674367], [3.77106, 0.539189, 11.674367], [5.90289, -1.070086, 11.674367], [8.062528, -2.674761, 11.63642], [4.032338, -1.331364, 9.76221], [8.8512, 5.113719, 9.76221], [5.647637, 0.800705, 9.76221], [5.103833, 4.596949, 9.76221], [1.90027, 0.283935, 9.76221], [5.90289, -1.070086, 7.850054], [5.375735, 2.698827, 7.888], [4.84858, 6.46774, 7.850054], [6.98041, 4.858465, 7.850054], [3.77106, 0.539189, 7.850054], [5.092076, 4.553078, 6.030579], [1.856399, 0.295693, 6.030579], [4.032338, -1.331364, 5.776985], [8.895071, 5.101961, 6.030579], [5.659394, 0.844576, 6.030579]]}}, {"cell": "Σ5(100) twist boundary with one Ru", "site": "in place of one Rh, 0.0 Å from site 3, with like sites only 2.67 Å apart, 12 neighbours at 2.61–2.77 Å and the next at 3.78", "energy_from_the_grain_eV": -0.071, "k_mesh": [4, 4, 2], "energy_eV": -640991.6523340719, "stress_GPa": [[0.8441, -0.0044, 0.0318], [-0.0044, 0.8209, -0.0475], [0.0318, -0.0475, -0.0359]], "total_site_moment_bohr_magnetons": 0.0, "start_made_by": "relaxation in the learned potential PET-OMat", "start_angstrom": {"symbols": ["Rh", "Rh", "Rh", "Rh", "Rh", "Rh", "Rh", "Rh", "Rh", "Rh", "Rh", "Rh", "Rh", "Rh", "Rh", "Rh", "Rh", "Ru", "Rh", "Rh", "Rh", "Rh", "Rh", "Rh", "Rh", "Rh", "Rh", "Rh", "Rh", "Rh", "Rh", "Rh", "Rh", "Rh", "Rh", "Rh", "Rh", "Rh", "Rh", "Rh", "Rh", "Rh", "Rh", "Rh", "Rh", "Rh", "Rh", "Rh", "Rh", "Rh", "Rh", "Rh", "Rh", "Rh", "Rh", "Rh", "Rh", "Rh", "Rh", "Rh", "Rh", "Rh", "Rh", "Rh", "Rh", "Rh", "Rh", "Rh", "Rh", "Rh", "Rh", "Rh", "Rh", "Rh", "Rh", "Rh", "Rh", "Rh", "Rh", "Rh", "Rh", "Rh", "Rh", "Rh", "Rh", "Rh", "Rh", "Rh", "Rh", "Rh", "Rh", "Rh", "Rh", "Rh", "Rh", "Rh", "Rh", "Rh", "Rh", "Rh"], "cell": [[8.060381, -2.686794, 0.0], [2.686794, 8.060381, 0.0], [0.0, 0.0, 19.503282]], "positions": [[8.094867, 2.692774, 15.78876], [2.661382, 2.699158, 15.787264], [2.68893, 5.353018, 15.786518], [8.063618, -2.675042, 15.535483], [8.069538, 0.040664, 15.788457], [9.422058, 4.044377, 17.603657], [4.044038, 4.024581, 17.603859], [6.715991, 1.361489, 17.603957], [1.339077, 1.352739, 17.604946], [1.349238, 4.041151, 17.646996], [-0.001055, 0.001029, 0.023165], [8.053097, -0.002287, 0.019011], [8.064936, 2.718841, 0.028203], [2.704245, 2.683277, 0.017155], [2.69852, 5.401625, 0.02514], [1.338775, 1.343766, 1.926398], [1.346653, 4.054811, 1.887892], [9.420364, 4.035032, 1.946544], [4.035956, 4.025349, 1.928674], [6.716169, 1.369302, 1.926429], [2.657913, 2.695812, 3.744239], [2.68529, 5.351667, 3.74694], [5.377963, 2.702194, 3.998444], [8.071057, 0.037634, 3.739856], [8.095161, 2.685037, 3.741533], [2.97082, 6.226791, 13.499038], [7.776847, -0.811927, 13.497895], [7.228775, 2.991633, 13.500532], [9.404961, 1.362113, 13.752002], [3.520215, 2.425975, 13.496716], [7.53334, 1.103593, 11.678734], [1.605467, 2.181216, 11.678991], [9.143284, 3.235528, 11.679], [3.213949, 4.313022, 11.678887], [5.374715, 2.709206, 11.640563], [9.403794, 1.366534, 9.76605], [3.475836, 2.437377, 9.765835], [2.958964, 6.185383, 9.766148], [7.788841, -0.765537, 9.766143], [7.272551, 2.980201, 9.765713], [3.21335, 4.314142, 7.853553], [8.060562, -2.66307, 7.890783], [7.533256, 1.104249, 7.852172], [1.604642, 2.182306, 7.852428], [9.142556, 3.236341, 7.852633], [7.776358, -0.812623, 6.031947], [7.227789, 2.996738, 6.03324], [9.401725, 1.36336, 5.778899], [3.520555, 2.426534, 6.034985], [2.970469, 6.229557, 6.034171], [2.721208, 0.003763, 15.786749], [8.035223, 5.387219, 15.789128], [5.374603, -0.021226, 15.783936], [5.377613, 2.698183, 15.533368], [5.382702, 5.412699, 15.788642], [4.047076, 1.356177, 17.608045], [6.726499, -1.34577, 17.610145], [4.031411, 6.737773, 17.609755], [6.712948, 4.03557, 17.61058], [4.031536, -1.330614, 17.642877], [5.380657, 2.695688, 0.015743], [5.364914, 5.371479, 0.018488], [2.679749, 0.020473, 0.018147], [8.085637, 5.363811, 0.022625], [5.394051, 0.01924, 0.017095], [6.725016, 4.041284, 1.924271], [4.042668, -1.334761, 1.889421], [4.048022, 1.354648, 1.928187], [6.731915, -1.36792, 1.929768], [4.01249, 6.735925, 1.931193], [8.038779, 5.38101, 3.738971], [5.379017, -0.023117, 3.747113], [8.056315, -2.683456, 3.976972], [5.386029, 5.415052, 3.74274], [2.724723, 0.002153, 3.745619], [5.657549, 0.853797, 13.497592], [5.091146, 4.562644, 13.497288], [1.855303, 0.305874, 13.500854], [4.033613, -1.323614, 13.753785], [8.893884, 5.111349, 13.497498], [4.846513, 6.477663, 11.67945], [6.979438, 4.867603, 11.679027], [3.769613, 0.549198, 11.678807], [5.90093, -1.06119, 11.678675], [8.061137, -2.664765, 11.641066], [4.030318, -1.320606, 9.76775], [8.85004, 5.123508, 9.766293], [5.645299, 0.811606, 9.765906], [5.102134, 4.60817, 9.766738], [1.898328, 0.294281, 9.767235], [5.900828, -1.059039, 7.853221], [5.374706, 2.710908, 7.891798], [4.845658, 6.478667, 7.854446], [6.979606, 4.871014, 7.854516], [3.769398, 0.551444, 7.855837], [5.090114, 4.564103, 6.034384], [1.855032, 0.306072, 6.033286], [4.024334, -1.316626, 5.79073], [8.892189, 5.114684, 6.033735], [5.656673, 0.855414, 6.032771]]}, "relaxed_by_dft_angstrom": {"symbols": ["Rh", "Rh", "Rh", "Rh", "Rh", "Rh", "Rh", "Rh", "Rh", "Rh", "Rh", "Rh", "Rh", "Rh", "Rh", "Rh", "Rh", "Ru", "Rh", "Rh", "Rh", "Rh", "Rh", "Rh", "Rh", "Rh", "Rh", "Rh", "Rh", "Rh", "Rh", "Rh", "Rh", "Rh", "Rh", "Rh", "Rh", "Rh", "Rh", "Rh", "Rh", "Rh", "Rh", "Rh", "Rh", "Rh", "Rh", "Rh", "Rh", "Rh", "Rh", "Rh", "Rh", "Rh", "Rh", "Rh", "Rh", "Rh", "Rh", "Rh", "Rh", "Rh", "Rh", "Rh", "Rh", "Rh", "Rh", "Rh", "Rh", "Rh", "Rh", "Rh", "Rh", "Rh", "Rh", "Rh", "Rh", "Rh", "Rh", "Rh", "Rh", "Rh", "Rh", "Rh", "Rh", "Rh", "Rh", "Rh", "Rh", "Rh", "Rh", "Rh", "Rh", "Rh", "Rh", "Rh", "Rh", "Rh", "Rh", "Rh"], "cell": [[8.060381, -2.686794, 0.0], [2.686794, 8.060381, 0.0], [0.0, 0.0, 19.503282]], "positions": [[8.094867, 2.692774, 15.78876], [2.661382, 2.699158, 15.787264], [2.68893, 5.353018, 15.786518], [8.063618, -2.675042, 15.535483], [8.069538, 0.040664, 15.788457], [9.422058, 4.044377, 17.603657], [4.044038, 4.024581, 17.603859], [6.715991, 1.361489, 17.603957], [1.339077, 1.352739, 17.604946], [1.349238, 4.041151, 17.646996], [-0.001055, 0.001029, 0.023165], [8.053097, -0.002287, 0.019011], [8.064936, 2.718841, 0.028203], [2.704245, 2.683277, 0.017155], [2.69852, 5.401625, 0.02514], [1.338775, 1.343766, 1.926398], [1.346653, 4.054811, 1.887892], [9.420364, 4.035032, 1.946544], [4.035956, 4.025349, 1.928674], [6.716169, 1.369302, 1.926429], [2.657913, 2.695812, 3.744239], [2.68529, 5.351667, 3.74694], [5.377963, 2.702194, 3.998444], [8.071057, 0.037634, 3.739856], [8.095161, 2.685037, 3.741533], [2.97082, 6.226791, 13.499038], [7.776847, -0.811927, 13.497895], [7.228775, 2.991633, 13.500532], [9.404961, 1.362113, 13.752002], [3.520215, 2.425975, 13.496716], [7.53334, 1.103593, 11.678734], [1.605467, 2.181216, 11.678991], [9.143284, 3.235528, 11.679], [3.213949, 4.313022, 11.678887], [5.374715, 2.709206, 11.640563], [9.403794, 1.366534, 9.76605], [3.475836, 2.437377, 9.765835], [2.958964, 6.185383, 9.766148], [7.788841, -0.765537, 9.766143], [7.272551, 2.980201, 9.765713], [3.21335, 4.314142, 7.853553], [8.060562, -2.66307, 7.890783], [7.533256, 1.104249, 7.852172], [1.604642, 2.182306, 7.852428], [9.142556, 3.236341, 7.852633], [7.776358, -0.812623, 6.031947], [7.227789, 2.996738, 6.03324], [9.401725, 1.36336, 5.778899], [3.520555, 2.426534, 6.034985], [2.970469, 6.229557, 6.034171], [2.721208, 0.003763, 15.786749], [8.035223, 5.387219, 15.789128], [5.374603, -0.021226, 15.783936], [5.377613, 2.698183, 15.533368], [5.382702, 5.412699, 15.788642], [4.047076, 1.356177, 17.608045], [6.726499, -1.34577, 17.610145], [4.031411, 6.737773, 17.609755], [6.712948, 4.03557, 17.61058], [4.031536, -1.330614, 17.642877], [5.380657, 2.695688, 0.015743], [5.364914, 5.371479, 0.018488], [2.679749, 0.020473, 0.018147], [8.085637, 5.363811, 0.022625], [5.394051, 0.01924, 0.017095], [6.725016, 4.041284, 1.924271], [4.042668, -1.334761, 1.889421], [4.048022, 1.354648, 1.928187], [6.731915, -1.36792, 1.929768], [4.01249, 6.735925, 1.931193], [8.038779, 5.38101, 3.738971], [5.379017, -0.023117, 3.747113], [8.056315, -2.683456, 3.976972], [5.386029, 5.415052, 3.74274], [2.724723, 0.002153, 3.745619], [5.657549, 0.853797, 13.497592], [5.091146, 4.562644, 13.497288], [1.855303, 0.305874, 13.500854], [4.033613, -1.323614, 13.753785], [8.893884, 5.111349, 13.497498], [4.846513, 6.477663, 11.67945], [6.979438, 4.867603, 11.679027], [3.769613, 0.549198, 11.678807], [5.90093, -1.06119, 11.678675], [8.061137, -2.664765, 11.641066], [4.030318, -1.320606, 9.76775], [8.85004, 5.123508, 9.766293], [5.645299, 0.811606, 9.765906], [5.102134, 4.60817, 9.766738], [1.898328, 0.294281, 9.767235], [5.900828, -1.059039, 7.853221], [5.374706, 2.710908, 7.891798], [4.845658, 6.478667, 7.854446], [6.979606, 4.871014, 7.854516], [3.769398, 0.551444, 7.855837], [5.090114, 4.564103, 6.034384], [1.855032, 0.306072, 6.033286], [4.024334, -1.316626, 5.79073], [8.892189, 5.114684, 6.033735], [5.656673, 0.855414, 6.032771]]}}, {"cell": "Σ5(100) twist boundary with one Ru", "site": "in place of one Rh, 0.0 Å from site 4, 12 neighbours at 2.66–2.67 Å and the next at 3.79", "energy_from_the_grain_eV": 0.028, "k_mesh": [4, 4, 2], "energy_eV": -640991.5534044018, "stress_GPa": [[0.8559, 0.0, -0.0], [0.0, 0.8559, -0.0], [-0.0, -0.0, -0.1202]], "total_site_moment_bohr_magnetons": 0.0, "start_made_by": "relaxation in the learned potential PET-OMat", "start_angstrom": {"symbols": ["Rh", "Rh", "Rh", "Rh", "Rh", "Rh", "Rh", "Rh", "Rh", "Rh", "Rh", "Rh", "Rh", "Rh", "Rh", "Rh", "Rh", "Rh", "Rh", "Rh", "Rh", "Rh", "Rh", "Rh", "Rh", "Rh", "Rh", "Rh", "Rh", "Rh", "Rh", "Rh", "Rh", "Rh", "Rh", "Rh", "Rh", "Rh", "Rh", "Rh", "Rh", "Rh", "Rh", "Rh", "Rh", "Rh", "Rh", "Rh", "Rh", "Rh", "Rh", "Rh", "Rh", "Rh", "Rh", "Rh", "Rh", "Rh", "Rh", "Rh", "Ru", "Rh", "Rh", "Rh", "Rh", "Rh", "Rh", "Rh", "Rh", "Rh", "Rh", "Rh", "Rh", "Rh", "Rh", "Rh", "Rh", "Rh", "Rh", "Rh", "Rh", "Rh", "Rh", "Rh", "Rh", "Rh", "Rh", "Rh", "Rh", "Rh", "Rh", "Rh", "Rh", "Rh", "Rh", "Rh", "Rh", "Rh", "Rh", "Rh"], "cell": [[8.060381, -2.686794, 0.0], [2.686794, 8.060381, 0.0], [0.0, 0.0, 19.503282]], "positions": [[8.090493, 2.697943, 15.790389], [2.662411, 2.70665, 15.790389], [2.681061, 5.362584, 15.785061], [8.063246, -2.671292, 15.53259], [8.071843, 0.042007, 15.785061], [9.417859, 4.047817, 17.607135], [4.045024, 4.025935, 17.615729], [6.707881, 1.378657, 17.615729], [1.335046, 1.356774, 17.607135], [1.346262, 4.045693, 17.64607], [0.002865, 0.015502, 0.015311], [8.044061, 0.00312, 0.015311], [8.038775, 2.711583, 0.015311], [2.714129, 2.693009, 0.015311], [2.708843, 5.401471, 0.015311], [1.335046, 1.356774, 1.92677], [1.346262, 4.045693, 1.887835], [9.417859, 4.047817, 1.92677], [4.045024, 4.025935, 1.918177], [6.707881, 1.378657, 1.918177], [2.662411, 2.70665, 3.743516], [2.681061, 5.362584, 3.748844], [5.376452, 2.702296, 4.004837], [8.071843, 0.042007, 3.748844], [8.090493, 2.697943, 3.743516], [2.973873, 6.221631, 13.497279], [7.779031, -0.81704, 13.497279], [7.231534, 2.986331, 13.500137], [9.406643, 1.358899, 13.753512], [3.52137, 2.418261, 13.500137], [7.536167, 1.098122, 11.679379], [1.60794, 2.17482, 11.679126], [9.144964, 3.229772, 11.679126], [3.216739, 4.30647, 11.679379], [5.376452, 2.702296, 11.642371], [9.406643, 1.358899, 9.766952], [3.478721, 2.430434, 9.766952], [2.961729, 6.177221, 9.766952], [7.791174, -0.77263, 9.766952], [7.274184, 2.974158, 9.766952], [3.216739, 4.30647, 7.854527], [8.063246, -2.671292, 7.894062], [7.536167, 1.098122, 7.854527], [1.60794, 2.17482, 7.854779], [9.144964, 3.229772, 7.854779], [7.779031, -0.81704, 6.036626], [7.231534, 2.986331, 6.033768], [9.406643, 1.358899, 5.780393], [3.52137, 2.418261, 6.033768], [2.973873, 6.221631, 6.036626], [2.716163, 0.006905, 15.785061], [8.03674, 5.397686, 15.785061], [5.372099, -0.011745, 15.790389], [5.376452, 2.702296, 15.529069], [5.380806, 5.416337, 15.790389], [4.052813, 1.370868, 17.615729], [6.721974, -1.33911, 17.607135], [4.030929, 6.743701, 17.607135], [6.70009, 4.033724, 17.615729], [4.033055, -1.327895, 17.64607], [5.376452, 2.702296, 0.015311], [5.367165, 5.364619, 0.015311], [2.677277, 0.034687, 0.015311], [8.075628, 5.369905, 0.015311], [5.385739, 0.039973, 0.015311], [6.70009, 4.033724, 1.918177], [4.033055, -1.327895, 1.887835], [4.052813, 1.370868, 1.918177], [6.721974, -1.33911, 1.92677], [4.030929, 6.743701, 1.92677], [8.03674, 5.397686, 3.748844], [5.372099, -0.011745, 3.743516], [8.063246, -2.671292, 4.001316], [5.380806, 5.416337, 3.743516], [2.716163, 0.006905, 3.748844], [5.660487, 0.847214, 13.500137], [5.092418, 4.557377, 13.500137], [1.857117, 0.299717, 13.497279], [4.033055, -1.327895, 13.753512], [8.895788, 5.104874, 13.497279], [4.848976, 6.470808, 11.679126], [6.980627, 4.862009, 11.679379], [3.772278, 0.542582, 11.679379], [5.903928, -1.066216, 11.679126], [8.063246, -2.671292, 11.639843], [4.033055, -1.327895, 9.766952], [8.851378, 5.117018, 9.766952], [5.648314, 0.804565, 9.766952], [5.104591, 4.600026, 9.766952], [1.901526, 0.287573, 9.766952], [5.903928, -1.066216, 7.854779], [5.376452, 2.702296, 7.891533], [4.848976, 6.470808, 7.854779], [6.980627, 4.862009, 7.854527], [3.772278, 0.542582, 7.854527], [5.092418, 4.557377, 6.033768], [1.857117, 0.299717, 6.036626], [4.033055, -1.327895, 5.780393], [8.895788, 5.104874, 6.036626], [5.660487, 0.847214, 6.033768]]}, "relaxed_by_dft_angstrom": {"symbols": ["Rh", "Rh", "Rh", "Rh", "Rh", "Rh", "Rh", "Rh", "Rh", "Rh", "Rh", "Rh", "Rh", "Rh", "Rh", "Rh", "Rh", "Rh", "Rh", "Rh", "Rh", "Rh", "Rh", "Rh", "Rh", "Rh", "Rh", "Rh", "Rh", "Rh", "Rh", "Rh", "Rh", "Rh", "Rh", "Rh", "Rh", "Rh", "Rh", "Rh", "Rh", "Rh", "Rh", "Rh", "Rh", "Rh", "Rh", "Rh", "Rh", "Rh", "Rh", "Rh", "Rh", "Rh", "Rh", "Rh", "Rh", "Rh", "Rh", "Rh", "Ru", "Rh", "Rh", "Rh", "Rh", "Rh", "Rh", "Rh", "Rh", "Rh", "Rh", "Rh", "Rh", "Rh", "Rh", "Rh", "Rh", "Rh", "Rh", "Rh", "Rh", "Rh", "Rh", "Rh", "Rh", "Rh", "Rh", "Rh", "Rh", "Rh", "Rh", "Rh", "Rh", "Rh", "Rh", "Rh", "Rh", "Rh", "Rh", "Rh"], "cell": [[8.060381, -2.686794, 0.0], [2.686794, 8.060381, 0.0], [0.0, 0.0, 19.503282]], "positions": [[8.090493, 2.697942, 15.790389], [2.662411, 2.706649, 15.790389], [2.681061, 5.362584, 15.785061], [8.063246, -2.671292, 15.532589], [8.071843, 0.042007, 15.785061], [9.417858, 4.047818, 17.607135], [4.045024, 4.025935, 17.615728], [6.70788, 1.378657, 17.615728], [1.335046, 1.356774, 17.607135], [1.346262, 4.045693, 17.64607], [0.002865, 0.015502, 0.015311], [8.044061, 0.00312, 0.015311], [8.038775, 2.711583, 0.015311], [2.714129, 2.693009, 0.015311], [2.708843, 5.401471, 0.015311], [1.335046, 1.356774, 1.92677], [1.346262, 4.045693, 1.887835], [9.417858, 4.047818, 1.92677], [4.045024, 4.025935, 1.918176], [6.70788, 1.378657, 1.918176], [2.662411, 2.706649, 3.743516], [2.681061, 5.362584, 3.748844], [5.376452, 2.702296, 4.004836], [8.071843, 0.042007, 3.748844], [8.090493, 2.697942, 3.743516], [2.973873, 6.221631, 13.497279], [7.779031, -0.81704, 13.497279], [7.231534, 2.986331, 13.500137], [9.406643, 1.358899, 13.753512], [3.52137, 2.418261, 13.500137], [7.536166, 1.098122, 11.679378], [1.60794, 2.17482, 11.679126], [9.144964, 3.229772, 11.679126], [3.216738, 4.30647, 11.679378], [5.376452, 2.702296, 11.642371], [9.406643, 1.358899, 9.766952], [3.478721, 2.430434, 9.766952], [2.96173, 6.177222, 9.766952], [7.791175, -0.77263, 9.766952], [7.274183, 2.974158, 9.766952], [3.216738, 4.30647, 7.854526], [8.063246, -2.671292, 7.894062], [7.536166, 1.098122, 7.854526], [1.60794, 2.17482, 7.854779], [9.144964, 3.229772, 7.854779], [7.779031, -0.81704, 6.036626], [7.231534, 2.986331, 6.033768], [9.406643, 1.358899, 5.780393], [3.52137, 2.418261, 6.033768], [2.973873, 6.221631, 6.036626], [2.716164, 0.006905, 15.785061], [8.036741, 5.397687, 15.785061], [5.372099, -0.011745, 15.790389], [5.376452, 2.702296, 15.529068], [5.380806, 5.416337, 15.790389], [4.052813, 1.370868, 17.615728], [6.721974, -1.33911, 17.607135], [4.03093, 6.743702, 17.607135], [6.700091, 4.033724, 17.615728], [4.033055, -1.327895, 17.64607], [5.376452, 2.702296, 0.015311], [5.367165, 5.364619, 0.015311], [2.677277, 0.034687, 0.015311], [8.075628, 5.369905, 0.015311], [5.385739, 0.039973, 0.015311], [6.700091, 4.033724, 1.918176], [4.033055, -1.327895, 1.887835], [4.052813, 1.370868, 1.918176], [6.721974, -1.33911, 1.92677], [4.03093, 6.743702, 1.92677], [8.036741, 5.397687, 3.748844], [5.372099, -0.011745, 3.743516], [8.063246, -2.671292, 4.001315], [5.380806, 5.416337, 3.743516], [2.716164, 0.006905, 3.748844], [5.660487, 0.847214, 13.500137], [5.092417, 4.557378, 13.500137], [1.857117, 0.299717, 13.497279], [4.033055, -1.327895, 13.753512], [8.895788, 5.104875, 13.497279], [4.848976, 6.470808, 11.679126], [6.980626, 4.86201, 11.679378], [3.772278, 0.542582, 11.679378], [5.903928, -1.066216, 11.679126], [8.063246, -2.671292, 11.639843], [4.033055, -1.327895, 9.766952], [8.851378, 5.117018, 9.766952], [5.648314, 0.804565, 9.766952], [5.10459, 4.600027, 9.766952], [1.901526, 0.287573, 9.766952], [5.903928, -1.066216, 7.854779], [5.376452, 2.702296, 7.891533], [4.848976, 6.470808, 7.854779], [6.980626, 4.86201, 7.854526], [3.772278, 0.542582, 7.854526], [5.092417, 4.557378, 6.033768], [1.857117, 0.299717, 6.036626], [4.033055, -1.327895, 5.780393], [8.895788, 5.104875, 6.036626], [5.660487, 0.847214, 6.033768]]}}, {"cell": "Σ5(100) twist boundary with one Ru", "site": "in place of one Rh, 0.0 Å from site 1, with like sites only 2.46 Å apart, 10 neighbours at 2.44–2.80 Å and the next at 3.47", "energy_from_the_grain_eV": 0.042, "k_mesh": [4, 4, 2], "energy_eV": -640991.5392874124, "stress_GPa": [[0.8366, -0.0138, -0.1605], [-0.0138, 0.8034, -0.0244], [-0.1605, -0.0244, -0.0681]], "total_site_moment_bohr_magnetons": 0.0, "start_made_by": "relaxation in the learned potential PET-OMat", "start_angstrom": {"symbols": ["Rh", "Rh", "Rh", "Rh", "Rh", "Rh", "Rh", "Rh", "Rh", "Rh", "Rh", "Rh", "Rh", "Rh", "Rh", "Rh", "Rh", "Rh", "Rh", "Rh", "Rh", "Rh", "Rh", "Rh", "Rh", "Rh", "Rh", "Rh", "Rh", "Rh", "Rh", "Rh", "Rh", "Rh", "Rh", "Rh", "Rh", "Rh", "Rh", "Rh", "Rh", "Rh", "Rh", "Rh", "Rh", "Rh", "Rh", "Rh", "Rh", "Rh", "Rh", "Rh", "Rh", "Rh", "Rh", "Rh", "Rh", "Rh", "Rh", "Rh", "Rh", "Rh", "Rh", "Rh", "Rh", "Rh", "Rh", "Rh", "Rh", "Rh", "Rh", "Rh", "Rh", "Rh", "Ru", "Rh", "Rh", "Rh", "Rh", "Rh", "Rh", "Rh", "Rh", "Rh", "Rh", "Rh", "Rh", "Rh", "Rh", "Rh", "Rh", "Rh", "Rh", "Rh", "Rh", "Rh", "Rh", "Rh", "Rh", "Rh"], "cell": [[8.060381, -2.686794, 0.0], [2.686794, 8.060381, 0.0], [0.0, 0.0, 19.503282]], "positions": [[8.089058, 2.696625, 15.786754], [2.656503, 2.703983, 15.78536], [2.679459, 5.358963, 15.787447], [8.058934, -2.672714, 15.533637], [8.06215, 0.043965, 15.787457], [9.415374, 4.047047, 17.607043], [4.031945, 4.032592, 17.60772], [6.708276, 1.371141, 17.605293], [1.328708, 1.353328, 17.607568], [1.33811, 4.040874, 17.641911], [-0.00372, 0.014124, 0.016714], [8.03907, 0.007394, 0.012041], [8.045807, 2.713433, 0.017824], [2.695515, 2.689094, 0.015721], [2.694002, 5.393439, 0.010895], [1.330663, 1.34882, 1.938703], [1.342419, 4.041765, 1.891415], [9.413417, 4.047663, 1.926293], [4.029742, 4.031918, 1.931259], [6.705111, 1.36876, 1.931163], [2.651061, 2.692391, 3.753489], [2.678353, 5.362118, 3.749997], [5.370344, 2.693825, 4.003944], [8.060845, 0.047821, 3.751573], [8.088159, 2.697406, 3.743502], [2.978301, 6.222574, 13.499373], [7.78351, -0.815738, 13.497164], [7.234191, 2.988017, 13.497349], [9.408507, 1.359422, 13.751834], [3.525443, 2.421458, 13.49757], [7.540081, 1.099021, 11.678706], [1.611874, 2.176223, 11.678228], [9.151663, 3.229921, 11.67867], [3.221881, 4.307985, 11.679063], [5.381093, 2.704334, 11.640316], [9.412873, 1.362043, 9.767576], [3.483749, 2.431437, 9.76606], [2.967834, 6.181319, 9.765535], [7.798003, -0.772533, 9.765272], [7.281474, 2.97511, 9.768059], [3.223841, 4.309419, 7.857175], [8.073109, -2.669823, 7.88618], [7.544048, 1.097677, 7.855143], [1.615348, 2.17627, 7.853294], [9.152494, 3.232025, 7.853555], [7.787657, -0.814892, 6.037335], [7.236205, 2.987627, 6.035284], [9.414191, 1.360234, 5.781835], [3.534283, 2.42341, 6.038909], [2.980501, 6.220015, 6.035596], [2.715393, 0.009105, 15.788718], [8.027722, 5.389972, 15.787156], [5.367347, -0.017646, 15.785676], [5.374053, 2.698906, 15.534058], [5.37423, 5.417498, 15.78601], [4.040254, 1.361773, 17.608312], [6.718055, -1.340914, 17.60919], [4.023849, 6.742333, 17.608699], [6.704441, 4.042407, 17.605763], [4.027733, -1.329962, 17.646247], [5.372213, 2.706036, 0.012192], [5.356934, 5.375411, 0.017716], [2.670898, 0.027908, 0.007309], [8.073107, 5.371687, 0.012679], [5.382278, 0.027057, 0.017202], [6.699274, 4.040727, 1.928257], [4.018503, -1.324585, 1.899468], [4.024355, 1.350668, 1.943659], [6.71433, -1.338457, 1.928265], [4.031906, 6.75858, 1.94443], [8.025398, 5.388768, 3.748186], [5.346011, -0.017277, 3.751928], [8.084093, -2.664874, 3.999262], [5.370915, 5.433108, 3.754064], [2.703692, 0.006044, 3.721584], [5.663488, 0.848758, 13.498146], [5.098154, 4.557762, 13.496048], [1.860565, 0.301847, 13.498918], [4.03503, -1.327617, 13.752164], [8.899608, 5.107366, 13.49868], [4.854008, 6.47324, 11.678555], [6.987858, 4.863891, 11.67723], [3.776392, 0.544345, 11.678821], [5.908323, -1.065696, 11.679069], [8.068414, -2.670084, 11.640959], [4.03892, -1.324954, 9.764992], [8.858632, 5.118981, 9.766562], [5.654837, 0.80476, 9.767365], [5.110711, 4.602909, 9.76681], [1.906491, 0.288723, 9.764764], [5.910678, -1.066727, 7.852604], [5.385326, 2.702628, 7.896531], [4.857352, 6.474186, 7.852686], [6.989786, 4.86254, 7.855749], [3.776325, 0.544163, 7.855682], [5.100526, 4.554718, 6.039355], [1.885467, 0.297517, 6.002368], [4.035729, -1.328208, 5.771574], [8.903013, 5.108134, 6.03108], [5.667921, 0.848285, 6.036297]]}, "relaxed_by_dft_angstrom": {"symbols": ["Rh", "Rh", "Rh", "Rh", "Rh", "Rh", "Rh", "Rh", "Rh", "Rh", "Rh", "Rh", "Rh", "Rh", "Rh", "Rh", "Rh", "Rh", "Rh", "Rh", "Rh", "Rh", "Rh", "Rh", "Rh", "Rh", "Rh", "Rh", "Rh", "Rh", "Rh", "Rh", "Rh", "Rh", "Rh", "Rh", "Rh", "Rh", "Rh", "Rh", "Rh", "Rh", "Rh", "Rh", "Rh", "Rh", "Rh", "Rh", "Rh", "Rh", "Rh", "Rh", "Rh", "Rh", "Rh", "Rh", "Rh", "Rh", "Rh", "Rh", "Rh", "Rh", "Rh", "Rh", "Rh", "Rh", "Rh", "Rh", "Rh", "Rh", "Rh", "Rh", "Rh", "Rh", "Ru", "Rh", "Rh", "Rh", "Rh", "Rh", "Rh", "Rh", "Rh", "Rh", "Rh", "Rh", "Rh", "Rh", "Rh", "Rh", "Rh", "Rh", "Rh", "Rh", "Rh", "Rh", "Rh", "Rh", "Rh", "Rh"], "cell": [[8.060381, -2.686794, 0.0], [2.686794, 8.060381, 0.0], [0.0, 0.0, 19.503282]], "positions": [[8.083972, 2.698312, 15.787198], [2.653309, 2.703341, 15.784211], [2.676108, 5.360355, 15.78956], [8.056793, -2.671719, 15.537455], [8.055905, 0.043577, 15.788076], [9.413257, 4.046207, 17.605962], [4.02728, 4.032146, 17.608091], [6.702993, 1.372494, 17.604694], [1.324824, 1.353144, 17.607939], [1.331216, 4.03876, 17.638834], [-0.007516, 0.013208, 0.016066], [8.035153, 0.006944, 0.01125], [8.042561, 2.712886, 0.017504], [2.690653, 2.688534, 0.016646], [2.690051, 5.392043, 0.010644], [1.324816, 1.349185, 1.938483], [1.337502, 4.03883, 1.892778], [9.410119, 4.045743, 1.926775], [4.026005, 4.031352, 1.930759], [6.701222, 1.370045, 1.929948], [2.648372, 2.690401, 3.756565], [2.672707, 5.359748, 3.750305], [5.368138, 2.692811, 3.997637], [8.053644, 0.046024, 3.752642], [8.082972, 2.697041, 3.743885], [2.981828, 6.221168, 13.501484], [7.788507, -0.814432, 13.496124], [7.239607, 2.987717, 13.495694], [9.411367, 1.360008, 13.748237], [3.528595, 2.422067, 13.498513], [7.544322, 1.099255, 11.678941], [1.615476, 2.176589, 11.678253], [9.155458, 3.229771, 11.678136], [3.226441, 4.308573, 11.67826], [5.385252, 2.703891, 11.64135], [9.417379, 1.361749, 9.767036], [3.488015, 2.430693, 9.766218], [2.97134, 6.181689, 9.765187], [7.802075, -0.772842, 9.76504], [7.285622, 2.97581, 9.76753], [3.229246, 4.309628, 7.857468], [8.077663, -2.669541, 7.884537], [7.547614, 1.098776, 7.854985], [1.617762, 2.176768, 7.854416], [9.157116, 3.23261, 7.852733], [7.793892, -0.81385, 6.039106], [7.241308, 2.988963, 6.037117], [9.416627, 1.358876, 5.786682], [3.537792, 2.427314, 6.041435], [2.986284, 6.219427, 6.034446], [2.710158, 0.009817, 15.790103], [8.0253, 5.391092, 15.786579], [5.363187, -0.015453, 15.787333], [5.371286, 2.700001, 15.539858], [5.370086, 5.41824, 15.786069], [4.035347, 1.362456, 17.609553], [6.71392, -1.34134, 17.609135], [4.021081, 6.742003, 17.610403], [6.701989, 4.045258, 17.605016], [4.023967, -1.329065, 17.646471], [5.368234, 2.705518, 0.011922], [5.35263, 5.374193, 0.017681], [2.668531, 0.027885, 0.011135], [8.06937, 5.370149, 0.013132], [5.3791, 0.026527, 0.016966], [6.696805, 4.041649, 1.928552], [4.016099, -1.325859, 1.900821], [4.023297, 1.35217, 1.946405], [6.710436, -1.339209, 1.925767], [4.024383, 6.754853, 1.94322], [8.020108, 5.389063, 3.751637], [5.343252, -0.016452, 3.750971], [8.078568, -2.668565, 3.996314], [5.365456, 5.431315, 3.755148], [2.69095, 0.001617, 3.709992], [5.668183, 0.847782, 13.500026], [5.103004, 4.558272, 13.495518], [1.865901, 0.301266, 13.498294], [4.038088, -1.327998, 13.748962], [8.90229, 5.107722, 13.499747], [4.857487, 6.473519, 11.678124], [6.990956, 4.86413, 11.676268], [3.780272, 0.544381, 11.679149], [5.912622, -1.065228, 11.678372], [8.071877, -2.670674, 11.642505], [4.043162, -1.324549, 9.765333], [8.863159, 5.119214, 9.7654], [5.658725, 0.80459, 9.767312], [5.114023, 4.602566, 9.766531], [1.910072, 0.28903, 9.765108], [5.91595, -1.067071, 7.852993], [5.389875, 2.703034, 7.895559], [4.861594, 6.477138, 7.850458], [6.992158, 4.864205, 7.855939], [3.781234, 0.545321, 7.85394], [5.105589, 4.556178, 6.040755], [1.894749, 0.298435, 5.99766], [4.0381, -1.324928, 5.776524], [8.907066, 5.109379, 6.030243], [5.673679, 0.848403, 6.035107]]}}], "run_times": ["r²SCAN equation of state in the DFT code (1 atoms): 7 s on 16 vCPUs (AMD EPYC).", "vibrations with the learned potential PET-OMat (108 atoms): 112 s on 16 vCPUs (AMD EPYC).", "search for sites, and vibrations, with the learned potential PET-OMat, 4 runs (88 to 108 atoms): 124 to 248 s each on 16 vCPUs (AMD EPYC).", "r²SCAN relaxation, 14 runs (88 to 108 atoms): 31 to 779 s each on 16 vCPUs (AMD EPYC, Intel Xeon).", "search for the boundary's structure with the learned potential PET-OMat, 3 runs (88 to 100 atoms): 59 to 96 s each on 16 vCPUs (AMD EPYC)."]}